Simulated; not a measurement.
{"material": "N in Rh at 650 K", "family": "solutes at the grain boundaries of liners, plugs and other chip metals", "design": {"metal": "Rh", "solute": "N", "kelvin": 650}, "subject": "A solute's segregation to high-angle grain boundaries of a metal", "method": "The DFT code: r²SCAN with PAW at 420 eV and Gaussian smearing of 0.2 eV, extrapolated to none, with spin where the host is Co, and a starting spin on solutes that may keep one. One solute lies in a crystal of 96 to 128 atoms, or at one of three high-angle boundaries in a periodic bicrystal of 80 to 112. The learned potential PET-OMat (or PET-MAD, for Ti, and for O and F in Co, Mo and W) picks up to four sites at each, and DFT relaxes them. The boundaries' widths, the harmonic vibrations and the thermal expansion come from such a potential. White and Coghlan's isotherm combines the sites. Each energy is corrected, from DFT's stress, for the strain that the cell would release if the grain could swell or the boundary widen. The boundary's stiffness is the potential's.", "check_against_measurements": {"summary": "No usable free energy of one solute was found measured in any of these metals, so the checks are on others. On fourteen pairs in Cu, Ni, Al, Pt and Nb, the change between two solutes was 0.28 eV off, against 0.46 for predicting no change, and on ten in Fe it was 0.55 against 0.35, mostly since P and S were 1.1 and 0.7 eV too strong, with nearly every large change in the right direction. The measured values were about 0.6 of ours, so the error grows with the strength. Four pairs in hcp metals were checked, which is too few for a verdict. Ca and Y in Mg (−0.37 and −0.25 eV) were near the −0.32 and −0.27 that we derived from single boundaries' profiles (Mouhib 2024, whose own value from the peak is about −0.16, and Robson 2016). Co and Cr in Zr were too strong by 1.2 and 0.5 eV, against tracer diffusion's −0.07 and 0 (Corvalán Moya 2007), and the cause is unchecked. In an as-grown Ru film, which needn't be at equilibrium, one impurity that segregates in our calculation wasn't enriched at the boundaries (Wang and co-workers). Nothing checks the deepest site or the added volume, and the clean boundaries' energies, which the reports print, failed a check against hot metals, by threefold in W and Mo.", "properties": {"free energy of segregation to the boundaries": {"bar": "unchecked", "least_change_taken_as_resolved": "0.7 eV"}}, "failed": {"a clean boundary's energy": "an error in a change of 0.60 in the logarithm, against a bar of 0.30 and 0.50 for predicting no change"}}, "limits": "Three ordered boundaries stand for a polycrystal's. The sites fill independently, so solutes neither attract nor repel one another, beyond their own images 5 to 10 Å away. Whether the solute would dissolve or precipitate isn't tested. A site is set aside if the boundary rebuilds around it and stays so without the solute. In the small cell one grain can slide about 1 Å towards a solute. Such sites are kept, and their number is rough. A solute with no preference comes out near −0.05 eV, since the sites that are counted can make several monolayers. The boundaries in Ti, hcp Co and Au include twins or other boundaries of low energy, since some that are more general rebuild in the potential. r²SCAN in the DFT code gives hcp Co a fault of −75 mJ/m², against a measured 27 (Korner 1983), and magnetises Pd, which is held nonmagnetic here. The causes are unchecked. A solute with spin starts from one state in each cell, and no lower one is sought. In test cells of non-magnetic metals, of which only Cu's had a grain boundary, other starts lowered none by more than 0.13 eV, except Co in Au (0.7 eV). At the twist boundaries of Ti and hcp Co, the k-mesh lacks some of the cell's symmetry along its long axis, which the DFT code may warn of. The effect wasn't measured.", "values": [{"property": "volume that one dissolved atom adds", "value": 8.607, "unit": "Å³"}, {"property": "free energy of segregation to the boundaries", "value": -1.047, "unit": "eV"}, {"property": "segregation energy at the deepest site that was calculated", "value": -1.163, "unit": "eV"}], "free_energy_of_segregation_eV_by_kelvin": {"400": -1.073, "500": -1.063, "600": -1.052, "700": -1.041, "800": -1.032, "900": -1.024}, "report": "Rh is fcc here, with a = 3.800 Å and a bulk modulus of 282 GPa.\nIn the grain, N (interstitial, 6 neighbours at 2.00 Å and the next at 3.35) changes the volume by +8.61 Å³, or +63% of one Rh atom's. The learned potential PET-OMat relaxed that cell, and r²SCAN relaxed it further.\nAnother site there (interstitial, 4 neighbours at 1.86 Å and the next at 3.18) is 0.08 eV higher.\nThe energy to move one N from the grain to each site, without vibrations, so that a negative one attracts it. The learned potential PET-OMat picked and first relaxed these sites, and r²SCAN in the DFT code relaxed them further wherever its forces asked for that. A site's number names a place in that clean boundary, and is the same for every solute in this metal. Its count can take in other sites that are nearly alike.\n  Σ5(210) tilt, clean 1.48 J/m² at 0 K:\n    -1.16 eV, counted as 6.2 sites/nm² (interstitial, 6 neighbours at 2.01–2.12 Å and the next at 3.45)\n    -1.12 eV, counted as 6.2 sites/nm² (interstitial, 5 neighbours at 1.91–2.27 Å and the next at 3.07)\n    -0.72 eV, counted as 12.4 sites/nm² (interstitial, 5 neighbours at 1.92–2.01 Å and the next at 3.03)\n  Σ9(221) tilt, clean 1.19 J/m² at 0 K:\n    -1.05 eV, counted as 9.2 sites/nm² (interstitial, with like sites only 2.69 Å apart, 5 neighbours at 1.99–2.04 Å and the next at 3.10)\n    -0.66 eV, counted as 9.2 sites/nm² (interstitial, with like sites only 2.69 Å apart, 5 neighbours at 1.98–2.06 Å and the next at 2.79)\n    -0.62 eV, counted as 9.2 sites/nm² (interstitial, with like sites only 2.69 Å apart, 6 neighbours at 2.05–2.16 Å and the next at 2.88)\n  Σ5(100) twist, clean 1.22 J/m² at 0 K:\n    -1.03 eV, counted as 5.5 sites/nm² (interstitial, 4 neighbours at 1.89 Å and the next at 3.18)\n    -0.81 eV, counted as 11.1 sites/nm² (interstitial, with like sites only 2.53 Å apart, 5 neighbours at 1.94–2.11 Å and the next at 2.58)\n    -0.79 eV, counted as 22.2 sites/nm² (interstitial, with like sites only 2.14 Å apart, 4 neighbours at 1.89–1.92 Å and the next at 2.94)\nTo the three boundaries together, at 650 K and a quarter of a monolayer, the free energy of segregation is -1.05 eV. It would be -1.02 without the vibrations and thermal expansion, which are the learned potential's, on the structures that it relaxed.", "cells": [{"cell": "clean grain", "k_mesh": [6, 6, 6], "energy_eV": -692849.3279165209, "stress_GPa": [[-0.2297, 0.0, -0.0], [0.0, -0.2297, 0.0], [-0.0, 0.0, -0.2297]], "total_site_moment_bohr_magnetons": 0.0, "start_made_by": "the ideal lattice", "start_angstrom": {"symbols": ["Rh", "Rh", "Rh", "Rh", "Rh", "Rh", "Rh", "Rh", "Rh", "Rh", "Rh", "Rh", "Rh", "Rh", "Rh", "Rh", "Rh", "Rh", "Rh", "Rh", "Rh", "Rh", "Rh", "Rh", "Rh", "Rh", "Rh", "Rh", "Rh", "Rh", "Rh", "Rh", "Rh", "Rh", "Rh", "Rh", "Rh", "Rh", "Rh", "Rh", "Rh", "Rh", "Rh", "Rh", "Rh", "Rh", "Rh", "Rh", "Rh", "Rh", "Rh", "Rh", "Rh", "Rh", "Rh", "Rh", "Rh", "Rh", "Rh", "Rh", "Rh", "Rh", "Rh", "Rh", "Rh", "Rh", "Rh", "Rh", "Rh", "Rh", "Rh", "Rh", "Rh", "Rh", "Rh", "Rh", "Rh", "Rh", "Rh", "Rh", "Rh", "Rh", "Rh", "Rh", "Rh", "Rh", "Rh", "Rh", "Rh", "Rh", "Rh", "Rh", "Rh", "Rh", "Rh", "Rh", "Rh", "Rh", "Rh", "Rh", "Rh", "Rh", "Rh", "Rh", "Rh", "Rh", "Rh", "Rh"], "cell": [[11.3991, 0.0, 0.0], [0.0, 11.3991, 0.0], [0.0, 0.0, 11.3991]], "positions": [[0.0, 0.0, 0.0], [0.0, 1.89985, 1.89985], [1.89985, 0.0, 1.89985], [1.89985, 1.89985, 0.0], [0.0, 0.0, 3.7997], [0.0, 1.89985, 5.69955], [1.89985, 0.0, 5.69955], [1.89985, 1.89985, 3.7997], [0.0, 0.0, 7.5994], [0.0, 1.89985, 9.49925], [1.89985, 0.0, 9.49925], [1.89985, 1.89985, 7.5994], [0.0, 3.7997, 0.0], [0.0, 5.69955, 1.89985], [1.89985, 3.7997, 1.89985], [1.89985, 5.69955, 0.0], [0.0, 3.7997, 3.7997], [0.0, 5.69955, 5.69955], [1.89985, 3.7997, 5.69955], [1.89985, 5.69955, 3.7997], [0.0, 3.7997, 7.5994], [0.0, 5.69955, 9.49925], [1.89985, 3.7997, 9.49925], [1.89985, 5.69955, 7.5994], [0.0, 7.5994, 0.0], [0.0, 9.49925, 1.89985], [1.89985, 7.5994, 1.89985], [1.89985, 9.49925, 0.0], [0.0, 7.5994, 3.7997], [0.0, 9.49925, 5.69955], [1.89985, 7.5994, 5.69955], [1.89985, 9.49925, 3.7997], [0.0, 7.5994, 7.5994], [0.0, 9.49925, 9.49925], [1.89985, 7.5994, 9.49925], [1.89985, 9.49925, 7.5994], [3.7997, 0.0, 0.0], [3.7997, 1.89985, 1.89985], [5.69955, 0.0, 1.89985], [5.69955, 1.89985, 0.0], [3.7997, 0.0, 3.7997], [3.7997, 1.89985, 5.69955], [5.69955, 0.0, 5.69955], [5.69955, 1.89985, 3.7997], [3.7997, 0.0, 7.5994], [3.7997, 1.89985, 9.49925], [5.69955, 0.0, 9.49925], [5.69955, 1.89985, 7.5994], [3.7997, 3.7997, 0.0], [3.7997, 5.69955, 1.89985], [5.69955, 3.7997, 1.89985], [5.69955, 5.69955, 0.0], [3.7997, 3.7997, 3.7997], [3.7997, 5.69955, 5.69955], [5.69955, 3.7997, 5.69955], [5.69955, 5.69955, 3.7997], [3.7997, 3.7997, 7.5994], [3.7997, 5.69955, 9.49925], [5.69955, 3.7997, 9.49925], [5.69955, 5.69955, 7.5994], [3.7997, 7.5994, 0.0], [3.7997, 9.49925, 1.89985], [5.69955, 7.5994, 1.89985], [5.69955, 9.49925, 0.0], [3.7997, 7.5994, 3.7997], [3.7997, 9.49925, 5.69955], [5.69955, 7.5994, 5.69955], [5.69955, 9.49925, 3.7997], [3.7997, 7.5994, 7.5994], [3.7997, 9.49925, 9.49925], [5.69955, 7.5994, 9.49925], [5.69955, 9.49925, 7.5994], [7.5994, 0.0, 0.0], [7.5994, 1.89985, 1.89985], [9.49925, 0.0, 1.89985], [9.49925, 1.89985, 0.0], [7.5994, 0.0, 3.7997], [7.5994, 1.89985, 5.69955], [9.49925, 0.0, 5.69955], [9.49925, 1.89985, 3.7997], [7.5994, 0.0, 7.5994], [7.5994, 1.89985, 9.49925], [9.49925, 0.0, 9.49925], [9.49925, 1.89985, 7.5994], [7.5994, 3.7997, 0.0], [7.5994, 5.69955, 1.89985], [9.49925, 3.7997, 1.89985], [9.49925, 5.69955, 0.0], [7.5994, 3.7997, 3.7997], [7.5994, 5.69955, 5.69955], [9.49925, 3.7997, 5.69955], [9.49925, 5.69955, 3.7997], [7.5994, 3.7997, 7.5994], [7.5994, 5.69955, 9.49925], [9.49925, 3.7997, 9.49925], [9.49925, 5.69955, 7.5994], [7.5994, 7.5994, 0.0], [7.5994, 9.49925, 1.89985], [9.49925, 7.5994, 1.89985], [9.49925, 9.49925, 0.0], [7.5994, 7.5994, 3.7997], [7.5994, 9.49925, 5.69955], [9.49925, 7.5994, 5.69955], [9.49925, 9.49925, 3.7997], [7.5994, 7.5994, 7.5994], [7.5994, 9.49925, 9.49925], [9.49925, 7.5994, 9.49925], [9.49925, 9.49925, 7.5994]]}, "relaxed_by_dft_angstrom": {"symbols": ["Rh", "Rh", "Rh", "Rh", "Rh", "Rh", "Rh", "Rh", "Rh", "Rh", "Rh", "Rh", "Rh", "Rh", "Rh", "Rh", "Rh", "Rh", "Rh", "Rh", "Rh", "Rh", "Rh", "Rh", "Rh", "Rh", "Rh", "Rh", "Rh", "Rh", "Rh", "Rh", "Rh", "Rh", "Rh", "Rh", "Rh", "Rh", "Rh", "Rh", "Rh", "Rh", "Rh", "Rh", "Rh", "Rh", "Rh", "Rh", "Rh", "Rh", "Rh", "Rh", "Rh", "Rh", "Rh", "Rh", "Rh", "Rh", "Rh", "Rh", "Rh", "Rh", "Rh", "Rh", "Rh", "Rh", "Rh", "Rh", "Rh", "Rh", "Rh", "Rh", "Rh", "Rh", "Rh", "Rh", "Rh", "Rh", "Rh", "Rh", "Rh", "Rh", "Rh", "Rh", "Rh", "Rh", "Rh", "Rh", "Rh", "Rh", "Rh", "Rh", "Rh", "Rh", "Rh", "Rh", "Rh", "Rh", "Rh", "Rh", "Rh", "Rh", "Rh", "Rh", "Rh", "Rh", "Rh", "Rh"], "cell": [[11.3991, 0.0, 0.0], [0.0, 11.3991, 0.0], [0.0, 0.0, 11.3991]], "positions": [[-0.0, -0.0, -0.0], [-0.0, 1.89985, 1.89985], [1.89985, -0.0, 1.89985], [1.89985, 1.89985, -0.0], [-0.0, -0.0, 3.7997], [-0.0, 1.89985, 5.69955], [1.89985, -0.0, 5.69955], [1.89985, 1.89985, 3.7997], [-0.0, -0.0, 7.5994], [-0.0, 1.89985, 9.49925], [1.89985, -0.0, 9.49925], [1.89985, 1.89985, 7.5994], [-0.0, 3.7997, -0.0], [-0.0, 5.69955, 1.89985], [1.89985, 3.7997, 1.89985], [1.89985, 5.69955, -0.0], [-0.0, 3.7997, 3.7997], [-0.0, 5.69955, 5.69955], [1.89985, 3.7997, 5.69955], [1.89985, 5.69955, 3.7997], [-0.0, 3.7997, 7.5994], [-0.0, 5.69955, 9.49925], [1.89985, 3.7997, 9.49925], [1.89985, 5.69955, 7.5994], [-0.0, 7.5994, -0.0], [-0.0, 9.49925, 1.89985], [1.89985, 7.5994, 1.89985], [1.89985, 9.49925, -0.0], [-0.0, 7.5994, 3.7997], [-0.0, 9.49925, 5.69955], [1.89985, 7.5994, 5.69955], [1.89985, 9.49925, 3.7997], [-0.0, 7.5994, 7.5994], [-0.0, 9.49925, 9.49925], [1.89985, 7.5994, 9.49925], [1.89985, 9.49925, 7.5994], [3.7997, -0.0, -0.0], [3.7997, 1.89985, 1.89985], [5.69955, -0.0, 1.89985], [5.69955, 1.89985, -0.0], [3.7997, -0.0, 3.7997], [3.7997, 1.89985, 5.69955], [5.69955, -0.0, 5.69955], [5.69955, 1.89985, 3.7997], [3.7997, -0.0, 7.5994], [3.7997, 1.89985, 9.49925], [5.69955, -0.0, 9.49925], [5.69955, 1.89985, 7.5994], [3.7997, 3.7997, -0.0], [3.7997, 5.69955, 1.89985], [5.69955, 3.7997, 1.89985], [5.69955, 5.69955, -0.0], [3.7997, 3.7997, 3.7997], [3.7997, 5.69955, 5.69955], [5.69955, 3.7997, 5.69955], [5.69955, 5.69955, 3.7997], [3.7997, 3.7997, 7.5994], [3.7997, 5.69955, 9.49925], [5.69955, 3.7997, 9.49925], [5.69955, 5.69955, 7.5994], [3.7997, 7.5994, -0.0], [3.7997, 9.49925, 1.89985], [5.69955, 7.5994, 1.89985], [5.69955, 9.49925, -0.0], [3.7997, 7.5994, 3.7997], [3.7997, 9.49925, 5.69955], [5.69955, 7.5994, 5.69955], [5.69955, 9.49925, 3.7997], [3.7997, 7.5994, 7.5994], [3.7997, 9.49925, 9.49925], [5.69955, 7.5994, 9.49925], [5.69955, 9.49925, 7.5994], [7.5994, -0.0, -0.0], [7.5994, 1.89985, 1.89985], [9.49925, -0.0, 1.89985], [9.49925, 1.89985, -0.0], [7.5994, -0.0, 3.7997], [7.5994, 1.89985, 5.69955], [9.49925, -0.0, 5.69955], [9.49925, 1.89985, 3.7997], [7.5994, -0.0, 7.5994], [7.5994, 1.89985, 9.49925], [9.49925, -0.0, 9.49925], [9.49925, 1.89985, 7.5994], [7.5994, 3.7997, -0.0], [7.5994, 5.69955, 1.89985], [9.49925, 3.7997, 1.89985], [9.49925, 5.69955, -0.0], [7.5994, 3.7997, 3.7997], [7.5994, 5.69955, 5.69955], [9.49925, 3.7997, 5.69955], [9.49925, 5.69955, 3.7997], [7.5994, 3.7997, 7.5994], [7.5994, 5.69955, 9.49925], [9.49925, 3.7997, 9.49925], [9.49925, 5.69955, 7.5994], [7.5994, 7.5994, -0.0], [7.5994, 9.49925, 1.89985], [9.49925, 7.5994, 1.89985], [9.49925, 9.49925, -0.0], [7.5994, 7.5994, 3.7997], [7.5994, 9.49925, 5.69955], [9.49925, 7.5994, 5.69955], [9.49925, 9.49925, 3.7997], [7.5994, 7.5994, 7.5994], [7.5994, 9.49925, 9.49925], [9.49925, 7.5994, 9.49925], [9.49925, 9.49925, 7.5994]]}}, {"cell": "grain with one N", "site": "interstitial, 6 neighbours at 2.00 Å and the next at 3.35", "energy_from_the_grain_eV": 0.0, "k_mesh": [6, 6, 6], "energy_eV": -693232.4039294913, "stress_GPa": [[-1.869, 0.0, -0.0], [0.0, -1.869, -0.0], [-0.0, -0.0, -1.869]], "total_site_moment_bohr_magnetons": 0.0, "start_made_by": "relaxation in the learned potential PET-OMat", "start_angstrom": {"symbols": ["Rh", "Rh", "Rh", "Rh", "Rh", "Rh", "Rh", "Rh", "Rh", "Rh", "Rh", "Rh", "Rh", "Rh", "Rh", "Rh", "Rh", "Rh", "Rh", "Rh", "Rh", "Rh", "Rh", "Rh", "Rh", "Rh", "Rh", "Rh", "Rh", "Rh", "Rh", "Rh", "Rh", "Rh", "Rh", "Rh", "Rh", "Rh", "Rh", "Rh", "Rh", "Rh", "Rh", "Rh", "Rh", "Rh", "Rh", "Rh", "Rh", "Rh", "Rh", "Rh", "Rh", "Rh", "Rh", "Rh", "Rh", "Rh", "Rh", "Rh", "Rh", "Rh", "Rh", "Rh", "Rh", "Rh", "Rh", "Rh", "Rh", "Rh", "Rh", "Rh", "Rh", "Rh", "Rh", "Rh", "Rh", "Rh", "Rh", "Rh", "Rh", "Rh", "Rh", "Rh", "Rh", "Rh", "Rh", "Rh", "Rh", "Rh", "Rh", "Rh", "Rh", "Rh", "Rh", "Rh", "Rh", "Rh", "Rh", "Rh", "Rh", "Rh", "Rh", "Rh", "Rh", "Rh", "Rh", "Rh", "N"], "cell": [[11.3991, 0.0, 0.0], [0.0, 11.3991, 0.0], [0.0, 0.0, 11.3991]], "positions": [[-0.102491, 0.002831, 0.005463], [-0.028167, 1.932206, 1.934838], [1.901209, 0.002831, 2.009163], [1.901209, 2.006531, 0.005463], [-0.01005, 0.002831, 3.814075], [-0.002471, 1.906511, 5.705013], [1.901209, 0.002831, 5.705013], [1.901209, 1.91409, 3.814075], [-0.01005, 0.002831, 7.595951], [-0.028167, 1.932206, 9.475188], [1.901209, 0.002831, 9.400863], [1.901209, 1.91409, 7.595951], [-0.01005, 3.811443, 0.005463], [-0.002471, 5.702381, 1.909143], [1.901209, 3.811443, 1.916722], [1.901209, 5.702381, 0.005463], [0.000199, 3.809686, 3.812318], [0.001387, 5.702381, 5.705013], [1.901209, 3.801774, 5.705013], [1.901209, 5.702381, 3.804406], [0.000199, 3.809686, 7.597708], [-0.002471, 5.702381, 9.500883], [1.901209, 3.811443, 9.493304], [1.901209, 5.702381, 7.60562], [-0.01005, 7.593319, 0.005463], [-0.028167, 9.472556, 1.934838], [1.901209, 7.593319, 1.916722], [1.901209, 9.398231, 0.005463], [0.000199, 7.595076, 3.812318], [-0.002471, 9.498251, 5.705013], [1.901209, 7.602988, 5.705013], [1.901209, 9.490672, 3.814075], [0.000199, 7.595076, 7.597708], [-0.028167, 9.472556, 9.475188], [1.901209, 7.593319, 9.493304], [1.901209, 9.490672, 7.595951], [3.904909, 0.002831, 0.005463], [3.830584, 1.932206, 1.934838], [5.709821, 0.002831, 1.916722], [5.709821, 1.91409, 0.005463], [3.812467, 0.002831, 3.814075], [3.804889, 1.906511, 5.705013], [5.700152, 0.002831, 5.705013], [5.708064, 1.903841, 3.812318], [3.812467, 0.002831, 7.595951], [3.830584, 1.932206, 9.475188], [5.709821, 0.002831, 9.493304], [5.708064, 1.903841, 7.597708], [3.812467, 3.811443, 0.005463], [3.804889, 5.702381, 1.909143], [5.708064, 3.809686, 1.906473], [5.700152, 5.702381, 0.005463], [3.802218, 3.809686, 3.812318], [3.801031, 5.702381, 5.705013], [5.702949, 3.804571, 5.705013], [5.702949, 5.702381, 3.807203], [3.802218, 3.809686, 7.597708], [3.804889, 5.702381, 9.500883], [5.708064, 3.809686, 9.503554], [5.702949, 5.702381, 7.602823], [3.812467, 7.593319, 0.005463], [3.830584, 9.472556, 1.934838], [5.708064, 7.595076, 1.906473], [5.709821, 9.490672, 0.005463], [3.802218, 7.595076, 3.812318], [3.804889, 9.498251, 5.705013], [5.702949, 7.600191, 5.705013], [5.708064, 9.500922, 3.812318], [3.802218, 7.595076, 7.597708], [3.830584, 9.472556, 9.475188], [5.708064, 7.595076, 9.503554], [5.708064, 9.500922, 7.597708], [7.600759, 0.002831, 0.005463], [7.600759, 1.906511, 1.909143], [9.491697, 0.002831, 1.916722], [9.491697, 1.91409, 0.005463], [7.600759, 0.002831, 3.804406], [7.600759, 1.902653, 5.705013], [9.501366, 0.002831, 5.705013], [9.493454, 1.903841, 3.812318], [7.600759, 0.002831, 7.60562], [7.600759, 1.906511, 9.500883], [9.491697, 0.002831, 9.493304], [9.493454, 1.903841, 7.597708], [7.600759, 3.801774, 0.005463], [7.600759, 5.702381, 1.905285], [9.493454, 3.809686, 1.906473], [9.501366, 5.702381, 0.005463], [7.600759, 3.804571, 3.807203], [7.600759, 5.702381, 5.705013], [9.498569, 3.804571, 5.705013], [9.498569, 5.702381, 3.807203], [7.600759, 3.804571, 7.602823], [7.600759, 5.702381, 9.504741], [9.493454, 3.809686, 9.503554], [9.498569, 5.702381, 7.602823], [7.600759, 7.602988, 0.005463], [7.600759, 9.498251, 1.909143], [9.493454, 7.595076, 1.906473], [9.491697, 9.490672, 0.005463], [7.600759, 7.600191, 3.807203], [7.600759, 9.502109, 5.705013], [9.498569, 7.600191, 5.705013], [9.493454, 9.500922, 3.812318], [7.600759, 7.600191, 7.602823], [7.600759, 9.498251, 9.500883], [9.493454, 7.595076, 9.503554], [9.493454, 9.500922, 7.597708], [1.901209, 0.002831, 0.005463]]}, "relaxed_by_dft_angstrom": {"symbols": ["Rh", "Rh", "Rh", "Rh", "Rh", "Rh", "Rh", "Rh", "Rh", "Rh", "Rh", "Rh", "Rh", "Rh", "Rh", "Rh", "Rh", "Rh", "Rh", "Rh", "Rh", "Rh", "Rh", "Rh", "Rh", "Rh", "Rh", "Rh", "Rh", "Rh", "Rh", "Rh", "Rh", "Rh", "Rh", "Rh", "Rh", "Rh", "Rh", "Rh", "Rh", "Rh", "Rh", "Rh", "Rh", "Rh", "Rh", "Rh", "Rh", "Rh", "Rh", "Rh", "Rh", "Rh", "Rh", "Rh", "Rh", "Rh", "Rh", "Rh", "Rh", "Rh", "Rh", "Rh", "Rh", "Rh", "Rh", "Rh", "Rh", "Rh", "Rh", "Rh", "Rh", "Rh", "Rh", "Rh", "Rh", "Rh", "Rh", "Rh", "Rh", "Rh", "Rh", "Rh", "Rh", "Rh", "Rh", "Rh", "Rh", "Rh", "Rh", "Rh", "Rh", "Rh", "Rh", "Rh", "Rh", "Rh", "Rh", "Rh", "Rh", "Rh", "Rh", "Rh", "Rh", "Rh", "Rh", "Rh", "N"], "cell": [[11.3991, 0.0, 0.0], [0.0, 11.3991, 0.0], [0.0, 0.0, 11.3991]], "positions": [[-0.098577, 0.002831, 0.005463], [-0.030348, 1.934388, 1.93702], [1.901209, 0.002831, 2.005249], [1.901209, 2.002617, 0.005463], [-0.010561, 0.002831, 3.814293], [-0.002696, 1.906735, 5.705013], [1.901209, 0.002831, 5.705013], [1.901209, 1.914601, 3.814293], [-0.010561, 0.002831, 7.595733], [-0.030348, 1.934388, 9.473006], [1.901209, 0.002831, 9.404777], [1.901209, 1.914601, 7.595733], [-0.010561, 3.811661, 0.005463], [-0.002696, 5.702381, 1.909367], [1.901209, 3.811661, 1.917233], [1.901209, 5.702381, 0.005463], [-0.000478, 3.810093, 3.812725], [0.001185, 5.702381, 5.705013], [1.901209, 3.801189, 5.705013], [1.901209, 5.702381, 3.803821], [-0.000478, 3.810093, 7.597301], [-0.002696, 5.702381, 9.500659], [1.901209, 3.811661, 9.492793], [1.901209, 5.702381, 7.606205], [-0.010561, 7.593101, 0.005463], [-0.030348, 9.470374, 1.93702], [1.901209, 7.593101, 1.917233], [1.901209, 9.402145, 0.005463], [-0.000478, 7.594669, 3.812725], [-0.002696, 9.498027, 5.705013], [1.901209, 7.603573, 5.705013], [1.901209, 9.490161, 3.814293], [-0.000478, 7.594669, 7.597301], [-0.030348, 9.470374, 9.473006], [1.901209, 7.593101, 9.492793], [1.901209, 9.490161, 7.595733], [3.900995, 0.002831, 0.005463], [3.832766, 1.934388, 1.93702], [5.710039, 0.002831, 1.917233], [5.710039, 1.914601, 0.005463], [3.812979, 0.002831, 3.814293], [3.805113, 1.906735, 5.705013], [5.699567, 0.002831, 5.705013], [5.708471, 1.904518, 3.812725], [3.812979, 0.002831, 7.595733], [3.832766, 1.934388, 9.473006], [5.710039, 0.002831, 9.492793], [5.708471, 1.904518, 7.597301], [3.812979, 3.811661, 0.005463], [3.805113, 5.702381, 1.909367], [5.708471, 3.810093, 1.90715], [5.699567, 5.702381, 0.005463], [3.802896, 3.810093, 3.812725], [3.801233, 5.702381, 5.705013], [5.703279, 3.804901, 5.705013], [5.703279, 5.702381, 3.807533], [3.802896, 3.810093, 7.597301], [3.805113, 5.702381, 9.500659], [5.708471, 3.810093, 9.502876], [5.703279, 5.702381, 7.602493], [3.812979, 7.593101, 0.005463], [3.832766, 9.470374, 1.93702], [5.708471, 7.594669, 1.90715], [5.710039, 9.490161, 0.005463], [3.802896, 7.594669, 3.812725], [3.805113, 9.498027, 5.705013], [5.703279, 7.599861, 5.705013], [5.708471, 9.500244, 3.812725], [3.802896, 7.594669, 7.597301], [3.832766, 9.470374, 9.473006], [5.708471, 7.594669, 9.502876], [5.708471, 9.500244, 7.597301], [7.600759, 0.002831, 0.005463], [7.600759, 1.906735, 1.909367], [9.491479, 0.002831, 1.917233], [9.491479, 1.914601, 0.005463], [7.600759, 0.002831, 3.803821], [7.600759, 1.902855, 5.705013], [9.501951, 0.002831, 5.705013], [9.493047, 1.904518, 3.812725], [7.600759, 0.002831, 7.606205], [7.600759, 1.906735, 9.500659], [9.491479, 0.002831, 9.492793], [9.493047, 1.904518, 7.597301], [7.600759, 3.801189, 0.005463], [7.600759, 5.702381, 1.905487], [9.493047, 3.810093, 1.90715], [9.501951, 5.702381, 0.005463], [7.600759, 3.804901, 3.807533], [7.600759, 5.702381, 5.705013], [9.498239, 3.804901, 5.705013], [9.498239, 5.702381, 3.807533], [7.600759, 3.804901, 7.602493], [7.600759, 5.702381, 9.504539], [9.493047, 3.810093, 9.502876], [9.498239, 5.702381, 7.602493], [7.600759, 7.603573, 0.005463], [7.600759, 9.498027, 1.909367], [9.493047, 7.594669, 1.90715], [9.491479, 9.490161, 0.005463], [7.600759, 7.599861, 3.807533], [7.600759, 9.501907, 5.705013], [9.498239, 7.599861, 5.705013], [9.493047, 9.500244, 3.812725], [7.600759, 7.599861, 7.602493], [7.600759, 9.498027, 9.500659], [9.493047, 7.594669, 9.502876], [9.493047, 9.500244, 7.597301], [1.901209, 0.002831, 0.005463]]}}, {"cell": "grain with one N", "site": "interstitial, 4 neighbours at 1.86 Å and the next at 3.18", "energy_from_the_grain_eV": 0.077, "k_mesh": [6, 6, 6], "energy_eV": -693232.2982103731, "stress_GPa": [[-2.3371, 0.0, -0.0], [0.0, -2.3371, 0.0], [-0.0, 0.0, -2.3371]], "total_site_moment_bohr_magnetons": 0.0, "start_made_by": "relaxation in the learned potential PET-OMat", "start_angstrom": {"symbols": ["Rh", "Rh", "Rh", "Rh", "Rh", "Rh", "Rh", "Rh", "Rh", "Rh", "Rh", "Rh", "Rh", "Rh", "Rh", "Rh", "Rh", "Rh", "Rh", "Rh", "Rh", "Rh", "Rh", "Rh", "Rh", "Rh", "Rh", "Rh", "Rh", "Rh", "Rh", "Rh", "Rh", "Rh", "Rh", "Rh", "Rh", "Rh", "Rh", "Rh", "Rh", "Rh", "Rh", "Rh", "Rh", "Rh", "Rh", "Rh", "Rh", "Rh", "Rh", "Rh", "Rh", "Rh", "Rh", "Rh", "Rh", "Rh", "Rh", "Rh", "Rh", "Rh", "Rh", "Rh", "Rh", "Rh", "Rh", "Rh", "Rh", "Rh", "Rh", "Rh", "Rh", "Rh", "Rh", "Rh", "Rh", "Rh", "Rh", "Rh", "Rh", "Rh", "Rh", "Rh", "Rh", "Rh", "Rh", "Rh", "Rh", "Rh", "Rh", "Rh", "Rh", "Rh", "Rh", "Rh", "Rh", "Rh", "Rh", "Rh", "Rh", "Rh", "Rh", "Rh", "Rh", "Rh", "Rh", "Rh", "N"], "cell": [[11.3991, 0.0, 0.0], [0.0, 11.3991, 0.0], [0.0, 0.0, 11.3991]], "positions": [[-0.119105, -0.117633, -0.115001], [-0.119105, 2.023145, 2.025777], [2.021673, -0.117633, 2.025777], [2.021673, 2.023145, -0.115001], [-0.01109, -0.009617, 3.825836], [0.000236, 1.903804, 5.708745], [1.902332, 0.001708, 5.708745], [1.913657, 1.91513, 3.825836], [0.000236, 0.001708, 7.601131], [-0.01109, 1.91513, 9.48404], [1.913657, -0.009617, 9.48404], [1.902332, 1.903804, 7.601131], [-0.01109, 3.823205, -0.006985], [0.000236, 5.706113, 1.906436], [1.913657, 3.823205, 1.917762], [1.902332, 5.706113, 0.00434], [-0.002025, 3.836978, 3.83961], [-0.001289, 5.708069, 5.710701], [1.902814, 3.808368, 5.70953], [1.902814, 5.706898, 3.811], [-0.000246, 3.808368, 7.600346], [-0.000246, 5.706898, 9.498876], [1.904593, 3.836978, 9.470267], [1.903857, 5.708069, 7.599176], [0.000236, 7.598499, 0.00434], [-0.01109, 9.481408, 1.917762], [1.902332, 7.598499, 1.906436], [1.913657, 9.481408, -0.006985], [-0.000246, 7.597714, 3.811], [-0.000246, 9.496244, 5.70953], [1.903857, 7.596544, 5.710701], [1.904593, 9.467635, 3.83961], [-0.001289, 7.596544, 7.599176], [-0.002025, 9.467635, 9.470267], [1.902814, 7.597714, 9.498876], [1.902814, 9.496244, 7.600346], [3.821732, -0.009617, -0.006985], [3.821732, 1.91513, 1.917762], [5.704641, 0.001708, 1.906436], [5.704641, 1.903804, 0.00434], [3.835506, -0.000553, 3.83961], [3.806896, 1.904287, 5.70953], [5.706596, 0.000183, 5.710701], [5.705426, 1.904287, 3.811], [3.806896, 0.001226, 7.600346], [3.835506, 1.906065, 9.470267], [5.705426, 0.001226, 9.498876], [5.706596, 1.905329, 7.599176], [3.835506, 3.836978, 0.002079], [3.806896, 5.706898, 1.906918], [5.705426, 3.808368, 1.906918], [5.706596, 5.708069, 0.002815], [3.804243, 3.805715, 3.808347], [3.803742, 5.703314, 5.705946], [5.701842, 3.805214, 5.705946], [5.701842, 5.703314, 3.807846], [3.806805, 3.808277, 7.596202], [3.806805, 5.711042, 9.498967], [5.70957, 3.808277, 9.498967], [5.702752, 5.704224, 7.60302], [3.806896, 7.597714, 0.003858], [3.835506, 9.467635, 1.908697], [5.706596, 7.596544, 1.907961], [5.705426, 9.496244, 0.003858], [3.806805, 7.59357, 3.810909], [3.806805, 9.496335, 5.713674], [5.702752, 7.600388, 5.706856], [5.70957, 9.496335, 3.810909], [3.803742, 7.601298, 7.60393], [3.804243, 9.498897, 9.501529], [5.701842, 7.601298, 9.50203], [5.701842, 9.499398, 7.60393], [7.597027, 0.001708, 0.00434], [7.597027, 1.903804, 1.906436], [9.479936, -0.009617, 1.917762], [9.479936, 1.91513, -0.006985], [7.596242, 0.001226, 3.811], [7.595071, 1.905329, 5.710701], [9.494772, 0.001226, 5.70953], [9.466162, 1.906065, 3.83961], [7.595071, 0.000183, 7.599176], [7.596242, 1.904287, 9.498876], [9.466162, -0.000553, 9.470267], [9.494772, 1.904287, 7.600346], [7.596242, 3.808368, 0.003858], [7.595071, 5.708069, 1.907961], [9.466162, 3.836978, 1.908697], [9.494772, 5.706898, 0.003858], [7.592098, 3.808277, 3.810909], [7.598916, 5.704224, 5.706856], [9.494863, 3.808277, 5.713674], [9.494863, 5.711042, 3.810909], [7.599826, 3.805214, 7.60393], [7.599826, 5.703314, 9.50203], [9.497425, 3.805715, 9.501529], [9.497926, 5.703314, 7.60393], [7.595071, 7.596544, 0.002815], [7.596242, 9.496244, 1.906918], [9.494772, 7.597714, 1.906918], [9.466162, 9.467635, 0.002079], [7.599826, 7.601298, 3.807846], [7.599826, 9.499398, 5.705946], [9.497926, 7.601298, 5.705946], [9.497425, 9.498897, 3.808347], [7.598916, 7.600388, 7.60302], [7.592098, 9.496335, 9.498967], [9.494863, 7.59357, 9.498967], [9.494863, 9.496335, 7.596202], [0.951284, 0.952756, 0.955388]]}, "relaxed_by_dft_angstrom": {"symbols": ["Rh", "Rh", "Rh", "Rh", "Rh", "Rh", "Rh", "Rh", "Rh", "Rh", "Rh", "Rh", "Rh", "Rh", "Rh", "Rh", "Rh", "Rh", "Rh", "Rh", "Rh", "Rh", "Rh", "Rh", "Rh", "Rh", "Rh", "Rh", "Rh", "Rh", "Rh", "Rh", "Rh", "Rh", "Rh", "Rh", "Rh", "Rh", "Rh", "Rh", "Rh", "Rh", "Rh", "Rh", "Rh", "Rh", "Rh", "Rh", "Rh", "Rh", "Rh", "Rh", "Rh", "Rh", "Rh", "Rh", "Rh", "Rh", "Rh", "Rh", "Rh", "Rh", "Rh", "Rh", "Rh", "Rh", "Rh", "Rh", "Rh", "Rh", "Rh", "Rh", "Rh", "Rh", "Rh", "Rh", "Rh", "Rh", "Rh", "Rh", "Rh", "Rh", "Rh", "Rh", "Rh", "Rh", "Rh", "Rh", "Rh", "Rh", "Rh", "Rh", "Rh", "Rh", "Rh", "Rh", "Rh", "Rh", "Rh", "Rh", "Rh", "Rh", "Rh", "Rh", "Rh", "Rh", "Rh", "Rh", "N"], "cell": [[11.3991, 0.0, 0.0], [0.0, 11.3991, 0.0], [0.0, 0.0, 11.3991]], "positions": [[-0.122545, -0.121072, -0.11844], [-0.122545, 2.026585, 2.029217], [2.025112, -0.121072, 2.029217], [2.025112, 2.026585, -0.11844], [-0.010941, -0.009469, 3.827379], [-0.000421, 1.904461, 5.705181], [1.902988, 0.001052, 5.705181], [1.913509, 1.914981, 3.827379], [-0.000421, 0.001052, 7.604695], [-0.010941, 1.914981, 9.482498], [1.913509, -0.009469, 9.482498], [1.902988, 1.904461, 7.604695], [-0.010941, 3.824747, -0.006837], [-0.000421, 5.702549, 1.907093], [1.913509, 3.824747, 1.917613], [1.902988, 5.702549, 0.003684], [-0.003644, 3.83827, 3.840902], [-0.00121, 5.710307, 5.712939], [1.902622, 3.808322, 5.709078], [1.902622, 5.706446, 3.810954], [-5.5e-05, 3.808322, 7.600798], [-5.5e-05, 5.706446, 9.498923], [1.906212, 3.83827, 9.468974], [1.903778, 5.710307, 7.596937], [-0.000421, 7.602063, 0.003684], [-0.010941, 9.479866, 1.917613], [1.902988, 7.602063, 1.907093], [1.913509, 9.479866, -0.006837], [-5.5e-05, 7.598166, 3.810954], [-5.5e-05, 9.496291, 5.709078], [1.903778, 7.594305, 5.712939], [1.906212, 9.466342, 3.840902], [-0.00121, 7.594305, 7.596937], [-0.003644, 9.466342, 9.468974], [1.902622, 7.598166, 9.498923], [1.902622, 9.496291, 7.600798], [3.823274, -0.009469, -0.006837], [3.823274, 1.914981, 1.917613], [5.701077, 0.001052, 1.907093], [5.701077, 1.904461, 0.003684], [3.836798, -0.002172, 3.840902], [3.806849, 1.904095, 5.709078], [5.708835, 0.000262, 5.712939], [5.704974, 1.904095, 3.810954], [3.806849, 0.001418, 7.600798], [3.836798, 1.907684, 9.468974], [5.704974, 0.001418, 9.498923], [5.708835, 1.90525, 7.596937], [3.836798, 3.83827, 0.00046], [3.806849, 5.706446, 1.906727], [5.704974, 3.808322, 1.906727], [5.708835, 5.710307, 0.002894], [3.804903, 3.806376, 3.809008], [3.804343, 5.70347, 5.706102], [5.701998, 3.805815, 5.706102], [5.701998, 5.70347, 3.808447], [3.805819, 3.807291, 7.596002], [3.805819, 5.711243, 9.499953], [5.70977, 3.807291, 9.499953], [5.702389, 5.703861, 7.603383], [3.806849, 7.598166, 0.00405], [3.836798, 9.466342, 1.910316], [5.708835, 7.594305, 1.907882], [5.704974, 9.496291, 0.00405], [3.805819, 7.59337, 3.809923], [3.805819, 9.497321, 5.713875], [5.702389, 7.600751, 5.706493], [5.70977, 9.497321, 3.809923], [3.804343, 7.601142, 7.603774], [3.804903, 9.498237, 9.500869], [5.701998, 7.601142, 9.501429], [5.701998, 9.498797, 7.603774], [7.600591, 0.001052, 0.003684], [7.600591, 1.904461, 1.907093], [9.478394, -0.009469, 1.917613], [9.478394, 1.914981, -0.006837], [7.596694, 0.001418, 3.810954], [7.592833, 1.90525, 5.712939], [9.494818, 0.001418, 5.709078], [9.46487, 1.907684, 3.840902], [7.592833, 0.000262, 7.596937], [7.596694, 1.904095, 9.498923], [9.46487, -0.002172, 9.468974], [9.494818, 1.904095, 7.600798], [7.596694, 3.808322, 0.00405], [7.592833, 5.710307, 1.907882], [9.46487, 3.83827, 1.910316], [9.494818, 5.706446, 0.00405], [7.591897, 3.807291, 3.809923], [7.599279, 5.703861, 5.706493], [9.495849, 3.807291, 5.713875], [9.495849, 5.711243, 3.809923], [7.59967, 3.805815, 7.603774], [7.59967, 5.70347, 9.501429], [9.496764, 3.806376, 9.500869], [9.497325, 5.70347, 7.603774], [7.592833, 7.594305, 0.002894], [7.596694, 9.496291, 1.906727], [9.494818, 7.598166, 1.906727], [9.46487, 9.466342, 0.00046], [7.59967, 7.601142, 3.808447], [7.59967, 9.498797, 5.706102], [9.497325, 7.601142, 5.706102], [9.496764, 9.498237, 3.809008], [7.599279, 7.600751, 7.603383], [7.591897, 9.497321, 9.499953], [9.495849, 7.59337, 9.499953], [9.495849, 9.497321, 7.596002], [0.951284, 0.952756, 0.955388]]}}, {"cell": "clean Σ5(210) tilt boundary", "k_mesh": [4, 4, 2], "energy_eV": -564531.9694971903, "stress_GPa": [[2.7026, -0.0021, 0.0071], [-0.0021, 3.1722, 0.1587], [0.0071, 0.1587, -0.5658]], "total_site_moment_bohr_magnetons": 0.0, "start_made_by": "relaxation in the learned potential PET-OMat", "start_angstrom": {"symbols": ["Rh", "Rh", "Rh", "Rh", "Rh", "Rh", "Rh", "Rh", "Rh", "Rh", "Rh", "Rh", "Rh", "Rh", "Rh", "Rh", "Rh", "Rh", "Rh", "Rh", "Rh", "Rh", "Rh", "Rh", "Rh", "Rh", "Rh", "Rh", "Rh", "Rh", "Rh", "Rh", "Rh", "Rh", "Rh", "Rh", "Rh", "Rh", "Rh", "Rh", "Rh", "Rh", "Rh", "Rh", "Rh", "Rh", "Rh", "Rh", "Rh", "Rh", "Rh", "Rh", "Rh", "Rh", "Rh", "Rh", "Rh", "Rh", "Rh", "Rh", "Rh", "Rh", "Rh", "Rh", "Rh", "Rh", "Rh", "Rh", "Rh", "Rh", "Rh", "Rh", "Rh", "Rh", "Rh", "Rh", "Rh", "Rh", "Rh", "Rh", "Rh", "Rh", "Rh", "Rh", "Rh", "Rh", "Rh", "Rh"], "cell": [[7.5994, 0.0, 0.0], [0.0, 8.496387, -0.0], [1.89985, 0.849639, 19.427952]], "positions": [[7.596911, 0.836506, 15.005157], [1.896369, 2.531126, 16.192965], [7.596736, 4.255372, 16.850908], [7.596202, 1.684321, 17.705224], [1.896916, 3.423591, 18.623136], [9.496201, 0.852896, 19.439225], [1.896686, 1.680757, 0.827361], [3.796801, 3.420027, 1.745274], [3.796267, 0.848975, 2.59959], [1.897233, 2.573221, 3.257532], [1.896242, 8.516035, 4.44534], [1.897138, 2.530826, 13.818688], [3.796963, 4.25387, 13.189652], [7.596602, 1.695828, 12.287103], [1.897002, 3.428411, 11.379844], [1.896753, 0.853775, 10.612865], [7.596351, 2.552174, 9.725249], [1.896849, 4.250572, 8.837632], [1.896601, 1.675936, 8.070653], [3.7964, 3.408519, 7.163394], [7.59604, 0.850477, 6.260846], [1.896464, 2.573521, 5.631809], [1.897361, 5.0847, 15.005157], [3.796219, 6.77932, 16.192965], [1.897186, 8.503566, 16.850908], [1.896652, 5.932514, 17.705224], [3.796766, 7.671784, 18.623136], [3.796651, 5.10109, 19.439225], [3.796536, 5.928951, 0.827361], [5.696651, 7.668221, 1.745274], [5.696117, 5.097169, 2.59959], [3.797083, 6.821415, 3.257532], [3.796092, 4.267841, 4.44534], [3.796988, 6.77902, 13.818688], [5.696813, 8.502064, 13.189652], [1.897052, 5.944022, 12.287103], [3.796852, 7.676605, 11.379844], [3.796603, 5.101969, 10.612865], [1.896801, 6.800368, 9.725249], [3.796699, 8.498766, 8.837632], [3.796451, 5.92413, 8.070653], [5.69625, 7.656713, 7.163394], [1.89649, 5.098671, 6.260846], [3.796314, 6.821715, 5.631809], [3.797211, 0.836506, 15.005157], [5.696069, 2.531126, 16.192965], [3.797036, 4.255372, 16.850908], [3.796502, 1.684321, 17.705224], [5.696616, 3.423591, 18.623136], [5.696501, 0.852896, 19.439225], [5.696386, 1.680757, 0.827361], [7.596501, 3.420027, 1.745274], [7.595967, 0.848975, 2.59959], [5.696933, 2.573221, 3.257532], [5.695942, 8.516035, 4.44534], [5.696838, 2.530826, 13.818688], [7.596663, 4.25387, 13.189652], [3.796902, 1.695828, 12.287103], [5.696702, 3.428411, 11.379844], [5.696453, 0.853775, 10.612865], [3.796651, 2.552174, 9.725249], [5.696549, 4.250572, 8.837632], [5.696301, 1.675936, 8.070653], [7.5961, 3.408519, 7.163394], [3.79634, 0.850477, 6.260846], [5.696164, 2.573521, 5.631809], [5.697061, 5.0847, 15.005157], [7.595919, 6.77932, 16.192965], [5.696886, 8.503566, 16.850908], [5.696352, 5.932514, 17.705224], [7.596466, 7.671784, 18.623136], [7.596351, 5.10109, 19.439225], [7.596236, 5.928951, 0.827361], [1.896951, 7.668221, 1.745274], [1.896417, 5.097169, 2.59959], [7.596783, 6.821415, 3.257532], [7.595792, 4.267841, 4.44534], [7.596688, 6.77902, 13.818688], [1.897113, 8.502064, 13.189652], [5.696752, 5.944022, 12.287103], [7.596552, 7.676605, 11.379844], [7.596303, 5.101969, 10.612865], [5.696501, 6.800368, 9.725249], [7.596399, 8.498766, 8.837632], [7.596151, 5.92413, 8.070653], [1.89655, 7.656713, 7.163394], [5.69619, 5.098671, 6.260846], [7.596014, 6.821715, 5.631809]]}, "relaxed_by_dft_angstrom": {"symbols": ["Rh", "Rh", "Rh", "Rh", "Rh", "Rh", "Rh", "Rh", "Rh", "Rh", "Rh", "Rh", "Rh", "Rh", "Rh", "Rh", "Rh", "Rh", "Rh", "Rh", "Rh", "Rh", "Rh", "Rh", "Rh", "Rh", "Rh", "Rh", "Rh", "Rh", "Rh", "Rh", "Rh", "Rh", "Rh", "Rh", "Rh", "Rh", "Rh", "Rh", "Rh", "Rh", "Rh", "Rh", "Rh", "Rh", "Rh", "Rh", "Rh", "Rh", "Rh", "Rh", "Rh", "Rh", "Rh", "Rh", "Rh", "Rh", "Rh", "Rh", "Rh", "Rh", "Rh", "Rh", "Rh", "Rh", "Rh", "Rh", "Rh", "Rh", "Rh", "Rh", "Rh", "Rh", "Rh", "Rh", "Rh", "Rh", "Rh", "Rh", "Rh", "Rh", "Rh", "Rh", "Rh", "Rh", "Rh", "Rh"], "cell": [[7.5994, 0.0, 0.0], [0.0, 8.496387, 0.0], [1.89985, 0.849639, 19.427952]], "positions": [[7.595962, 0.841296, 15.005958], [1.896758, 2.525566, 16.189626], [7.596158, 4.248913, 16.848943], [7.596286, 1.689015, 17.716174], [1.896842, 3.413995, 18.619415], [9.496201, 0.852897, 19.439225], [1.896761, 1.690352, 0.831082], [3.796716, 3.415333, 1.734323], [3.796845, 0.855435, 2.601555], [1.896845, 2.578782, 3.260871], [1.89719, 8.511245, 4.444539], [1.896626, 2.529513, 13.820144], [3.796508, 4.249525, 13.188499], [7.596105, 1.703137, 12.272318], [1.896562, 3.425291, 11.381947], [1.896592, 0.853884, 10.609467], [7.596351, 2.552174, 9.725249], [1.89701, 4.250464, 8.84103], [1.89704, 1.679057, 8.068551], [3.796898, 3.40121, 7.178179], [7.596494, 0.854823, 6.261998], [1.896976, 2.574835, 5.630353], [1.896412, 5.08949, 15.005958], [3.796608, 6.773759, 16.189626], [1.896608, 8.497106, 16.848943], [1.896736, 5.937208, 17.716174], [3.796692, 7.662189, 18.619415], [3.796651, 5.10109, 19.439225], [3.796611, 5.938546, 0.831082], [5.696566, 7.663527, 1.734323], [5.696695, 5.103628, 2.601555], [3.796695, 6.826975, 3.260871], [3.79704, 4.263051, 4.444539], [3.796476, 6.777706, 13.820144], [5.696358, 8.497718, 13.188499], [1.896555, 5.951331, 12.272318], [3.796412, 7.673484, 11.381947], [3.796442, 5.102077, 10.609467], [1.896801, 6.800367, 9.725249], [3.79686, 8.498657, 8.84103], [3.79689, 5.92725, 8.068551], [5.696748, 7.649404, 7.178179], [1.896944, 5.103017, 6.261998], [3.796826, 6.823028, 5.630353], [3.796262, 0.841296, 15.005958], [5.696458, 2.525566, 16.189626], [3.796458, 4.248913, 16.848943], [3.796586, 1.689015, 17.716174], [5.696542, 3.413995, 18.619415], [5.696501, 0.852897, 19.439225], [5.696461, 1.690352, 0.831082], [7.596416, 3.415333, 1.734323], [7.596545, 0.855435, 2.601555], [5.696545, 2.578782, 3.260871], [5.69689, 8.511245, 4.444539], [5.696326, 2.529513, 13.820144], [7.596208, 4.249525, 13.188499], [3.796405, 1.703137, 12.272318], [5.696262, 3.425291, 11.381947], [5.696292, 0.853884, 10.609467], [3.796651, 2.552174, 9.725249], [5.69671, 4.250464, 8.84103], [5.69674, 1.679057, 8.068551], [7.596598, 3.40121, 7.178179], [3.796794, 0.854823, 6.261998], [5.696676, 2.574835, 5.630353], [5.696112, 5.08949, 15.005958], [7.596308, 6.773759, 16.189626], [5.696308, 8.497106, 16.848943], [5.696436, 5.937208, 17.716174], [7.596392, 7.662189, 18.619415], [7.596351, 5.10109, 19.439225], [7.596311, 5.938546, 0.831082], [1.896866, 7.663527, 1.734323], [1.896995, 5.103628, 2.601555], [7.596395, 6.826975, 3.260871], [7.59674, 4.263051, 4.444539], [7.596176, 6.777706, 13.820144], [1.896658, 8.497718, 13.188499], [5.696255, 5.951331, 12.272318], [7.596112, 7.673484, 11.381947], [7.596142, 5.102077, 10.609467], [5.696501, 6.800367, 9.725249], [7.59656, 8.498657, 8.84103], [7.59659, 5.92725, 8.068551], [1.897048, 7.649404, 7.178179], [5.696644, 5.103017, 6.261998], [7.596526, 6.823028, 5.630353]]}}, {"cell": "Σ5(210) tilt boundary with one N", "site": "interstitial, 6 neighbours at 2.01–2.12 Å and the next at 3.45", "energy_from_the_grain_eV": -1.163, "k_mesh": [4, 4, 2], "energy_eV": -564916.2231594332, "stress_GPa": [[1.6756, -0.0015, 0.0023], [-0.0015, 1.9638, 0.2425], [0.0023, 0.2425, -2.2628]], "total_site_moment_bohr_magnetons": 0.0, "start_made_by": "relaxation in the learned potential PET-OMat", "start_angstrom": {"symbols": ["Rh", "Rh", "Rh", "Rh", "Rh", "Rh", "Rh", "Rh", "Rh", "Rh", "Rh", "Rh", "Rh", "Rh", "Rh", "Rh", "Rh", "Rh", "Rh", "Rh", "Rh", "Rh", "Rh", "Rh", "Rh", "Rh", "Rh", "Rh", "Rh", "Rh", "Rh", "Rh", "Rh", "Rh", "Rh", "Rh", "Rh", "Rh", "Rh", "Rh", "Rh", "Rh", "Rh", "Rh", "Rh", "Rh", "Rh", "Rh", "Rh", "Rh", "Rh", "Rh", "Rh", "Rh", "Rh", "Rh", "Rh", "Rh", "Rh", "Rh", "Rh", "Rh", "Rh", "Rh", "Rh", "Rh", "Rh", "Rh", "Rh", "Rh", "Rh", "Rh", "Rh", "Rh", "Rh", "Rh", "Rh", "Rh", "Rh", "Rh", "Rh", "Rh", "Rh", "Rh", "Rh", "Rh", "Rh", "Rh", "N"], "cell": [[7.5994, 0.0, 0.0], [0.0, 8.496387, 0.0], [1.89985, 0.849639, 19.427952]], "positions": [[7.59556, 0.81338, 15.011255], [1.875081, 2.514793, 16.194184], [7.596192, 4.257209, 16.897118], [7.597201, 1.702099, 17.747388], [1.904635, 3.434654, 18.630907], [9.498796, 0.876999, 19.463286], [1.897626, 1.713834, 0.849118], [3.796754, 3.437197, 1.751266], [3.797819, 0.880547, 2.619707], [1.897615, 2.602743, 3.270632], [1.896562, 8.519732, 4.450994], [1.877676, 2.475701, 13.824742], [3.796307, 4.191467, 13.158644], [7.595733, 1.678433, 12.256127], [1.900076, 3.406352, 11.384587], [1.898233, 0.837255, 10.599091], [7.595424, 2.537228, 9.723393], [1.896247, 4.234933, 8.83971], [1.897147, 1.665501, 8.066445], [3.796715, 3.388292, 7.176086], [7.595519, 0.845723, 6.263377], [1.895278, 2.561584, 5.634101], [1.790229, 5.102975, 15.014184], [3.797916, 6.847491, 16.23147], [1.889736, 8.513436, 16.886077], [1.875227, 5.973857, 17.782161], [3.797311, 7.682014, 18.650564], [3.797459, 5.126896, 19.467703], [3.793787, 5.962029, 0.862519], [5.697532, 7.691796, 1.754712], [5.697544, 5.126765, 2.626282], [3.799526, 6.858476, 3.273915], [3.797169, 4.265455, 4.452848], [3.796955, 6.797825, 13.799704], [5.703332, 8.475613, 13.169431], [1.872611, 5.952016, 12.216888], [3.795787, 7.649926, 11.370701], [3.795647, 5.088894, 10.593082], [1.899235, 6.789227, 9.708252], [3.7961, 8.488815, 8.830313], [3.796008, 5.912517, 8.059206], [5.697016, 7.638743, 7.175743], [1.895411, 5.092458, 6.264514], [3.79613, 6.806822, 5.634889], [3.79638, 0.803275, 15.008837], [5.718896, 2.514724, 16.194427], [3.796672, 4.236486, 16.875746], [3.797482, 1.709094, 17.731518], [5.690108, 3.434621, 18.630809], [5.695747, 0.876927, 19.463481], [5.697173, 1.715037, 0.844121], [7.598543, 3.437366, 1.751093], [7.59766, 0.880346, 2.619534], [5.697723, 2.604467, 3.268464], [5.696577, 8.519353, 4.445972], [5.714333, 2.476249, 13.825193], [7.595388, 4.219152, 13.156891], [3.796361, 1.681315, 12.268425], [5.691337, 3.406213, 11.38479], [5.693278, 0.837301, 10.598585], [3.79568, 2.538279, 9.718566], [5.69607, 4.235002, 8.840076], [5.694976, 1.665699, 8.065864], [7.596022, 3.388322, 7.179091], [3.796533, 0.846032, 6.259781], [5.696739, 2.560856, 5.633005], [5.800796, 5.104123, 15.014506], [7.596934, 6.803507, 16.208831], [5.704606, 8.513328, 16.886298], [5.719819, 5.974324, 17.782897], [7.597289, 7.682669, 18.648993], [7.597364, 5.118806, 19.471976], [7.600931, 5.962265, 0.862364], [1.89798, 7.691279, 1.760857], [1.898173, 5.127849, 2.633876], [7.595496, 6.858081, 3.273455], [7.595666, 4.265362, 4.451461], [7.596029, 6.76705, 13.807472], [1.889013, 8.475363, 13.170133], [5.720085, 5.952535, 12.216421], [7.59557, 7.656853, 11.36596], [7.595569, 5.077994, 10.589156], [5.692461, 6.78922, 9.708062], [7.595843, 8.488924, 8.833818], [7.595856, 5.912422, 8.062304], [1.896015, 7.639126, 7.175289], [5.696897, 5.092319, 6.264963], [7.595613, 6.80762, 5.634125], [3.796456, 5.054058, 14.993586]]}, "relaxed_by_dft_angstrom": {"symbols": ["Rh", "Rh", "Rh", "Rh", "Rh", "Rh", "Rh", "Rh", "Rh", "Rh", "Rh", "Rh", "Rh", "Rh", "Rh", "Rh", "Rh", "Rh", "Rh", "Rh", "Rh", "Rh", "Rh", "Rh", "Rh", "Rh", "Rh", "Rh", "Rh", "Rh", "Rh", "Rh", "Rh", "Rh", "Rh", "Rh", "Rh", "Rh", "Rh", "Rh", "Rh", "Rh", "Rh", "Rh", "Rh", "Rh", "Rh", "Rh", "Rh", "Rh", "Rh", "Rh", "Rh", "Rh", "Rh", "Rh", "Rh", "Rh", "Rh", "Rh", "Rh", "Rh", "Rh", "Rh", "Rh", "Rh", "Rh", "Rh", "Rh", "Rh", "Rh", "Rh", "Rh", "Rh", "Rh", "Rh", "Rh", "Rh", "Rh", "Rh", "Rh", "Rh", "Rh", "Rh", "Rh", "Rh", "Rh", "Rh", "N"], "cell": [[7.5994, 0.0, 0.0], [0.0, 8.496387, 0.0], [1.89985, 0.849639, 19.427952]], "positions": [[7.596099, 0.801264, 15.00864], [1.871825, 2.509028, 16.193774], [7.596747, 4.250868, 16.89985], [7.596973, 1.696208, 17.752107], [1.904044, 3.433729, 18.628944], [9.500317, 0.875036, 19.46656], [1.897148, 1.713443, 0.848928], [3.794821, 3.43831, 1.752901], [3.797581, 0.883128, 2.622559], [1.897113, 2.606278, 3.271231], [1.896943, 8.518841, 4.448602], [1.87263, 2.476703, 13.827405], [3.796241, 4.203531, 13.165685], [7.595831, 1.67674, 12.253696], [1.901714, 3.407546, 11.386578], [1.899398, 0.837846, 10.595897], [7.596021, 2.536984, 9.721518], [1.897299, 4.233242, 8.837585], [1.897343, 1.664327, 8.065713], [3.796895, 3.38756, 7.174923], [7.596606, 0.843679, 6.260621], [1.895542, 2.559142, 5.633514], [1.781805, 5.088921, 15.013334], [3.797528, 6.847492, 16.230049], [1.888592, 8.506839, 16.886419], [1.876474, 5.970033, 17.782945], [3.79699, 7.679541, 18.654156], [3.797116, 5.123427, 19.465508], [3.792843, 5.962691, 0.865245], [5.696922, 7.693966, 1.753969], [5.696553, 5.127703, 2.624721], [3.801224, 6.863568, 3.275421], [3.79844, 4.265479, 4.451427], [3.796095, 6.824176, 13.794783], [5.706772, 8.476033, 13.163358], [1.877128, 5.950871, 12.222054], [3.796467, 7.650929, 11.359718], [3.795987, 5.085109, 10.598492], [1.899858, 6.789235, 9.704131], [3.796442, 8.488337, 8.823366], [3.796153, 5.910564, 8.059786], [5.697088, 7.639151, 7.171647], [1.895319, 5.089581, 6.261052], [3.796427, 6.80056, 5.633938], [3.796529, 0.818586, 15.005038], [5.722878, 2.509333, 16.193804], [3.796826, 4.235043, 16.883972], [3.797099, 1.703817, 17.726919], [5.690074, 3.433493, 18.628882], [5.693418, 0.874789, 19.466517], [5.696892, 1.71371, 0.845905], [7.599112, 3.43843, 1.752767], [7.596656, 0.88258, 2.623452], [5.697312, 2.608765, 3.269179], [5.696772, 8.519703, 4.446285], [5.719451, 2.476829, 13.827535], [7.596185, 4.220213, 13.154247], [3.796139, 1.681285, 12.275706], [5.690475, 3.40732, 11.386802], [5.69288, 0.837842, 10.595607], [3.796348, 2.537542, 9.718911], [5.695378, 4.233359, 8.838176], [5.695606, 1.664759, 8.065113], [7.59572, 3.388298, 7.175848], [3.795995, 0.843926, 6.2549], [5.697331, 2.555897, 5.632515], [5.811027, 5.088999, 15.013636], [7.596768, 6.798591, 16.211795], [5.705315, 8.507, 16.886741], [5.717882, 5.969803, 17.783149], [7.596956, 7.685405, 18.649562], [7.596857, 5.117962, 19.475835], [7.601206, 5.963246, 0.865571], [1.897241, 7.694723, 1.765429], [1.897889, 5.13037, 2.63659], [7.592969, 6.861619, 3.275001], [7.595102, 4.266664, 4.449011], [7.5957, 6.769134, 13.807601], [1.885825, 8.476033, 13.163159], [5.715092, 5.950799, 12.221747], [7.595749, 7.659893, 11.363823], [7.595977, 5.078473, 10.588875], [5.69257, 6.789283, 9.704106], [7.596174, 8.48556, 8.831473], [7.596202, 5.910007, 8.063919], [1.895706, 7.639624, 7.171111], [5.697421, 5.088429, 6.261824], [7.595788, 6.803663, 5.634453], [3.796158, 5.112459, 15.013147]]}}, {"cell": "Σ5(210) tilt boundary with one N", "site": "interstitial, 5 neighbours at 1.91–2.27 Å and the next at 3.07", "energy_from_the_grain_eV": -1.117, "k_mesh": [4, 4, 2], "energy_eV": -564916.1936084696, "stress_GPa": [[1.5118, -0.1986, 0.0301], [-0.1986, 1.7274, 0.1169], [0.0301, 0.1169, -1.6772]], "total_site_moment_bohr_magnetons": 0.0, "start_made_by": "relaxation in the learned potential PET-OMat", "start_angstrom": {"symbols": ["Rh", "Rh", "Rh", "Rh", "Rh", "Rh", "Rh", "Rh", "Rh", "Rh", "Rh", "Rh", "Rh", "Rh", "Rh", "Rh", "Rh", "Rh", "Rh", "Rh", "Rh", "Rh", "Rh", "Rh", "Rh", "Rh", "Rh", "Rh", "Rh", "Rh", "Rh", "Rh", "Rh", "Rh", "Rh", "Rh", "Rh", "Rh", "Rh", "Rh", "Rh", "Rh", "Rh", "Rh", "Rh", "Rh", "Rh", "Rh", "Rh", "Rh", "Rh", "Rh", "Rh", "Rh", "Rh", "Rh", "Rh", "Rh", "Rh", "Rh", "Rh", "Rh", "Rh", "Rh", "Rh", "Rh", "Rh", "Rh", "Rh", "Rh", "Rh", "Rh", "Rh", "Rh", "Rh", "Rh", "Rh", "Rh", "Rh", "Rh", "Rh", "Rh", "Rh", "Rh", "Rh", "Rh", "Rh", "Rh", "N"], "cell": [[7.5994, 0.0, 0.0], [0.0, 8.496387, 0.0], [1.89985, 0.849639, 19.427952]], "positions": [[7.601422, 0.849344, 15.018908], [1.916554, 2.479413, 16.194968], [7.616512, 4.209069, 16.845695], [7.610634, 1.647629, 17.711251], [1.918683, 3.372386, 18.619726], [9.517129, 0.806237, 19.422523], [1.913146, 1.650583, 0.82187], [3.837231, 3.388987, 1.718991], [3.888824, 0.807453, 2.623529], [1.937226, 2.518805, 3.299777], [1.796212, 8.238715, 4.441248], [1.885143, 2.582826, 13.830141], [3.788164, 4.293365, 13.2004], [7.586535, 1.749826, 12.285064], [1.882876, 3.477033, 11.393427], [1.886978, 0.909054, 10.619523], [7.581287, 2.603961, 9.743455], [1.885176, 4.314162, 8.867469], [1.884428, 1.736758, 8.086658], [3.800081, 3.470807, 7.207837], [7.591931, 0.904134, 6.300754], [1.837034, 2.737, 5.708856], [1.90235, 5.09081, 15.022184], [3.816487, 6.721026, 16.189648], [1.914222, 8.45947, 16.841983], [1.914668, 5.894064, 17.711004], [3.81879, 7.618065, 18.605367], [3.819841, 5.054649, 19.440356], [3.815076, 5.89658, 0.817057], [5.70533, 7.610266, 1.707288], [5.720542, 5.058422, 2.586194], [3.828828, 6.744155, 3.265303], [3.809633, 4.3104, 4.482472], [3.784719, 6.835654, 13.827786], [5.689849, 8.542734, 13.198423], [1.885179, 5.998365, 12.288212], [3.784006, 7.725924, 11.402344], [3.782588, 5.15745, 10.632958], [1.888043, 6.856527, 9.750429], [3.777137, 8.566239, 8.842163], [3.786221, 5.991322, 8.096958], [5.662362, 7.716075, 7.201531], [1.877782, 5.195013, 6.307293], [3.803378, 6.843763, 5.643699], [3.79957, 0.850029, 15.017326], [5.712949, 2.481689, 16.194102], [3.811947, 4.211142, 16.846633], [3.818403, 1.646449, 17.716228], [5.715482, 3.367889, 18.61893], [5.714159, 0.806789, 19.431215], [5.714796, 1.650146, 0.819855], [7.632324, 3.374091, 1.729704], [7.599906, 0.804299, 2.542941], [5.76218, 2.546547, 3.2651], [5.776283, 8.470491, 4.460745], [5.685214, 2.581945, 13.829333], [7.587227, 4.293607, 13.203447], [3.785576, 1.750491, 12.283566], [5.686473, 3.478155, 11.394631], [5.680137, 0.907812, 10.61947], [3.785691, 2.605012, 9.740327], [5.680449, 4.313576, 8.871064], [5.671301, 1.73863, 8.072234], [7.568577, 3.466834, 7.229181], [3.770454, 0.950422, 6.130921], [5.711581, 2.651647, 5.637126], [5.69967, 5.091115, 15.022713], [7.61588, 6.722846, 16.190757], [5.711641, 8.456574, 16.818179], [5.715748, 5.894315, 17.711392], [7.612241, 7.620429, 18.605627], [7.612387, 5.060459, 19.426488], [7.614853, 5.893824, 0.818716], [1.911731, 7.59917, 1.705761], [1.919386, 5.062814, 2.588574], [7.585765, 6.755706, 3.252655], [7.607927, 4.26395, 4.459191], [7.585082, 6.834267, 13.829801], [1.885737, 8.542799, 13.201716], [5.687628, 5.999232, 12.287323], [7.5841, 7.729205, 11.391796], [7.583262, 5.156287, 10.632047], [5.678022, 6.86252, 9.744709], [7.580664, 8.560425, 8.859367], [7.576988, 5.995814, 8.100128], [1.882287, 7.685345, 7.217491], [5.68618, 5.14733, 6.293456], [7.538725, 6.849911, 5.667139], [3.036116, 1.194032, 4.326585]]}, "relaxed_by_dft_angstrom": {"symbols": ["Rh", "Rh", "Rh", "Rh", "Rh", "Rh", "Rh", "Rh", "Rh", "Rh", "Rh", "Rh", "Rh", "Rh", "Rh", "Rh", "Rh", "Rh", "Rh", "Rh", "Rh", "Rh", "Rh", "Rh", "Rh", "Rh", "Rh", "Rh", "Rh", "Rh", "Rh", "Rh", "Rh", "Rh", "Rh", "Rh", "Rh", "Rh", "Rh", "Rh", "Rh", "Rh", "Rh", "Rh", "Rh", "Rh", "Rh", "Rh", "Rh", "Rh", "Rh", "Rh", "Rh", "Rh", "Rh", "Rh", "Rh", "Rh", "Rh", "Rh", "Rh", "Rh", "Rh", "Rh", "Rh", "Rh", "Rh", "Rh", "Rh", "Rh", "Rh", "Rh", "Rh", "Rh", "Rh", "Rh", "Rh", "Rh", "Rh", "Rh", "Rh", "Rh", "Rh", "Rh", "Rh", "Rh", "Rh", "Rh", "N"], "cell": [[7.5994, 0.0, 0.0], [0.0, 8.496387, 0.0], [1.89985, 0.849639, 19.427952]], "positions": [[7.602078, 0.846089, 15.023975], [1.909239, 2.462134, 16.197154], [7.610644, 4.198157, 16.840798], [7.600684, 1.635822, 17.709649], [1.908012, 3.366033, 18.616262], [9.507679, 0.796354, 19.423382], [1.903257, 1.638547, 0.817997], [3.824284, 3.380785, 1.721061], [3.858352, 0.818716, 2.652215], [1.896285, 2.53954, 3.270961], [1.807247, 8.215844, 4.436917], [1.889451, 2.596335, 13.832749], [3.792662, 4.302965, 13.199491], [7.592785, 1.757824, 12.284797], [1.889574, 3.486807, 11.391977], [1.894006, 0.916105, 10.618767], [7.591608, 2.612899, 9.743051], [1.89686, 4.318881, 8.861689], [1.891997, 1.740415, 8.084678], [3.806091, 3.475272, 7.20175], [7.587017, 0.907466, 6.305953], [1.8599, 2.715352, 5.688528], [1.901498, 5.088853, 15.017984], [3.808017, 6.705823, 16.191247], [1.908093, 8.447559, 16.84425], [1.90691, 5.88509, 17.712431], [3.812347, 7.613504, 18.60516], [3.813048, 5.050142, 19.435692], [3.804975, 5.889765, 0.815016], [5.694271, 7.613483, 1.713603], [5.708191, 5.047727, 2.583731], [3.826859, 6.731897, 3.265111], [3.817847, 4.316418, 4.478425], [3.788735, 6.847801, 13.832607], [5.695735, 8.552711, 13.199296], [1.891764, 6.005285, 12.289605], [3.791378, 7.734229, 11.403212], [3.79159, 5.165556, 10.632361], [1.896476, 6.864068, 9.750652], [3.787105, 8.573214, 8.84049], [3.792674, 5.99603, 8.097189], [5.681049, 7.714916, 7.201523], [1.889964, 5.191046, 6.293833], [3.821592, 6.843091, 5.645995], [3.798649, 0.847392, 15.01625], [5.706332, 2.465058, 16.195524], [3.802519, 4.198889, 16.842125], [3.811222, 1.635208, 17.713373], [5.707686, 3.359458, 18.615924], [5.706161, 0.806921, 19.441673], [5.70256, 1.642207, 0.824613], [7.620629, 3.37346, 1.716502], [7.589335, 0.801395, 2.544267], [5.75451, 2.540173, 3.272379], [5.773877, 8.465269, 4.459188], [5.689381, 2.595466, 13.832249], [7.591382, 4.303594, 13.205223], [3.791323, 1.758935, 12.28426], [5.696454, 3.488073, 11.39281], [5.688281, 0.915171, 10.619526], [3.794508, 2.611331, 9.740852], [5.689257, 4.318692, 8.86636], [5.682904, 1.746465, 8.076775], [7.595089, 3.470213, 7.216921], [3.810194, 0.939994, 6.178062], [5.720245, 2.659808, 5.638245], [5.700145, 5.089255, 15.022156], [7.61152, 6.712097, 16.193437], [5.700032, 8.44347, 16.81429], [5.706945, 5.884083, 17.704412], [7.599355, 7.614234, 18.607241], [7.598604, 5.053624, 19.42133], [7.603209, 5.887662, 0.818851], [1.904249, 7.598135, 1.712809], [1.907861, 5.068167, 2.582638], [7.569633, 6.74675, 3.249755], [7.616079, 4.256889, 4.45142], [7.590731, 6.847293, 13.833846], [1.891211, 8.553032, 13.200435], [5.69441, 6.007608, 12.288853], [7.591403, 7.737546, 11.389531], [7.590714, 5.166285, 10.628165], [5.686085, 6.868139, 9.744856], [7.592632, 8.562638, 8.855207], [7.588763, 5.993762, 8.095876], [1.891392, 7.694182, 7.201103], [5.697437, 5.150305, 6.291173], [7.549417, 6.849636, 5.666912], [2.978781, 1.226066, 4.387797]]}}, {"cell": "Σ5(210) tilt boundary with one N", "site": "interstitial, 5 neighbours at 1.92–2.01 Å and the next at 3.03", "energy_from_the_grain_eV": -0.718, "k_mesh": [4, 4, 2], "energy_eV": -564915.770260283, "stress_GPa": [[1.262, 0.0031, 0.0031], [0.0031, 1.8694, 0.0955], [0.0031, 0.0955, -2.4725]], "total_site_moment_bohr_magnetons": 0.0, "start_made_by": "relaxation in the learned potential PET-OMat", "start_angstrom": {"symbols": ["Rh", "Rh", "Rh", "Rh", "Rh", "Rh", "Rh", "Rh", "Rh", "Rh", "Rh", "Rh", "Rh", "Rh", "Rh", "Rh", "Rh", "Rh", "Rh", "Rh", "Rh", "Rh", "Rh", "Rh", "Rh", "Rh", "Rh", "Rh", "Rh", "Rh", "Rh", "Rh", "Rh", "Rh", "Rh", "Rh", "Rh", "Rh", "Rh", "Rh", "Rh", "Rh", "Rh", "Rh", "Rh", "Rh", "Rh", "Rh", "Rh", "Rh", "Rh", "Rh", "Rh", "Rh", "Rh", "Rh", "Rh", "Rh", "Rh", "Rh", "Rh", "Rh", "Rh", "Rh", "Rh", "Rh", "Rh", "Rh", "Rh", "Rh", "Rh", "Rh", "Rh", "Rh", "Rh", "Rh", "Rh", "Rh", "Rh", "Rh", "Rh", "Rh", "Rh", "Rh", "Rh", "Rh", "Rh", "Rh", "N"], "cell": [[7.5994, 0.0, 0.0], [0.0, 8.496387, 0.0], [1.89985, 0.849639, 19.427952]], "positions": [[7.595657, 0.845715, 15.010378], [1.898555, 2.528068, 16.189114], [7.59765, 4.2513, 16.841635], [7.597851, 1.6933, 17.711565], [1.895886, 3.416595, 18.611629], [9.496415, 0.85765, 19.425581], [1.898027, 1.696756, 0.821742], [3.799705, 3.416873, 1.720283], [3.794787, 0.867406, 2.583049], [1.898136, 2.581519, 3.2532], [1.895821, 8.501328, 4.454176], [1.895642, 2.52716, 13.827489], [3.794432, 4.248289, 13.204589], [7.593502, 1.704767, 12.287455], [1.895384, 3.423215, 11.401509], [1.895271, 0.856547, 10.624935], [7.595753, 2.559283, 9.743498], [1.895984, 4.240427, 8.867198], [1.896053, 1.693164, 8.084725], [3.809577, 3.410009, 7.186314], [7.620451, 0.89073, 6.301459], [1.896046, 2.58604, 5.634498], [1.896235, 5.090291, 15.010712], [3.798209, 6.775526, 16.188153], [1.89734, 8.500938, 16.840629], [1.897996, 5.937496, 17.705491], [3.798046, 7.666206, 18.604459], [3.798178, 5.100886, 19.41866], [3.797131, 5.937504, 0.805991], [5.698213, 7.655931, 1.712001], [5.698076, 5.122661, 2.562948], [3.763369, 6.822447, 3.21852], [3.766397, 4.231364, 4.402697], [3.794948, 6.77687, 13.828328], [5.695454, 8.498482, 13.206901], [1.896013, 5.949409, 12.292206], [3.791965, 7.67594, 11.405858], [3.795042, 5.099781, 10.63299], [1.895524, 6.804937, 9.755663], [3.792621, 8.508079, 8.882009], [3.771674, 5.921589, 8.11901], [5.695906, 7.691671, 7.299922], [1.895977, 5.086324, 6.303065], [3.696792, 6.816674, 5.614725], [3.795901, 0.845495, 15.011036], [5.697791, 2.528097, 16.188827], [3.797959, 4.249914, 16.84097], [3.798223, 1.692558, 17.712282], [5.700174, 3.416635, 18.611756], [5.699458, 0.857551, 19.425848], [5.697762, 1.692513, 0.824802], [7.596638, 3.416926, 1.720123], [7.601276, 0.867194, 2.583367], [5.698137, 2.60401, 3.249829], [5.696546, 8.487808, 4.337772], [5.695066, 2.530451, 13.827301], [7.596476, 4.248027, 13.204782], [3.79754, 1.704687, 12.287435], [5.695002, 3.425173, 11.400067], [5.695206, 0.855058, 10.635349], [3.794542, 2.559127, 9.743612], [5.695574, 4.257205, 8.861652], [5.69512, 1.695501, 8.089243], [7.582597, 3.410014, 7.18594], [3.771578, 0.890115, 6.300833], [5.695003, 2.530028, 5.618316], [5.695542, 5.091415, 15.010747], [7.597827, 6.776709, 16.187151], [5.698685, 8.500973, 16.841082], [5.698348, 5.937578, 17.705699], [7.597957, 7.666742, 18.606468], [7.598004, 5.103806, 19.423151], [7.59874, 5.937677, 0.806101], [1.898193, 7.676375, 1.693522], [1.898675, 5.101445, 2.560407], [7.632585, 6.822326, 3.219289], [7.626805, 4.232455, 4.402076], [7.595416, 6.776034, 13.82797], [1.895723, 8.498947, 13.20203], [5.695356, 5.948366, 12.293105], [7.598029, 7.67588, 11.406237], [7.595393, 5.099816, 10.633274], [5.695005, 6.78839, 9.767234], [7.598223, 8.508392, 8.881886], [7.619811, 5.921111, 8.119789], [1.895604, 7.66822, 7.235539], [5.695979, 5.058528, 6.235898], [7.693392, 6.816686, 5.616312], [5.694384, 6.91154, 5.520121]]}, "relaxed_by_dft_angstrom": {"symbols": ["Rh", "Rh", "Rh", "Rh", "Rh", "Rh", "Rh", "Rh", "Rh", "Rh", "Rh", "Rh", "Rh", "Rh", "Rh", "Rh", "Rh", "Rh", "Rh", "Rh", "Rh", "Rh", "Rh", "Rh", "Rh", "Rh", "Rh", "Rh", "Rh", "Rh", "Rh", "Rh", "Rh", "Rh", "Rh", "Rh", "Rh", "Rh", "Rh", "Rh", "Rh", "Rh", "Rh", "Rh", "Rh", "Rh", "Rh", "Rh", "Rh", "Rh", "Rh", "Rh", "Rh", "Rh", "Rh", "Rh", "Rh", "Rh", "Rh", "Rh", "Rh", "Rh", "Rh", "Rh", "Rh", "Rh", "Rh", "Rh", "Rh", "Rh", "Rh", "Rh", "Rh", "Rh", "Rh", "Rh", "Rh", "Rh", "Rh", "Rh", "Rh", "Rh", "Rh", "Rh", "Rh", "Rh", "Rh", "Rh", "N"], "cell": [[7.5994, 0.0, 0.0], [0.0, 8.496387, 0.0], [1.89985, 0.849639, 19.427952]], "positions": [[7.596652, 0.846623, 15.00679], [1.89852, 2.534699, 16.189268], [7.596841, 4.255795, 16.839736], [7.596486, 1.698016, 17.708309], [1.893941, 3.423179, 18.611035], [9.493991, 0.863859, 19.42448], [1.89719, 1.703805, 0.819216], [3.801831, 3.422704, 1.721016], [3.788778, 0.872358, 2.58043], [1.897324, 2.588648, 3.249953], [1.897241, 8.50645, 4.451472], [1.896382, 2.521918, 13.828617], [3.795123, 4.243587, 13.206679], [7.594192, 1.700129, 12.289734], [1.896151, 3.419289, 11.402154], [1.895814, 0.850204, 10.629103], [7.595176, 2.555498, 9.744408], [1.896537, 4.234807, 8.867053], [1.896647, 1.687628, 8.086049], [3.807401, 3.40694, 7.187043], [7.621252, 0.883195, 6.296726], [1.896417, 2.571072, 5.63122], [1.897566, 5.089664, 15.006943], [3.798319, 6.781993, 16.1884], [1.896942, 8.505185, 16.841192], [1.897254, 5.940642, 17.703712], [3.797153, 7.673189, 18.601904], [3.797007, 5.107876, 19.420385], [3.797561, 5.940989, 0.804327], [5.697052, 7.660205, 1.719069], [5.697016, 5.127103, 2.573873], [3.763305, 6.833057, 3.211667], [3.765759, 4.238429, 4.396651], [3.793789, 6.771358, 13.829762], [5.696257, 8.49458, 13.206013], [1.896389, 5.941921, 12.29421], [3.792933, 7.671366, 11.410546], [3.795462, 5.094067, 10.636592], [1.896371, 6.796631, 9.758237], [3.787369, 8.501919, 8.888341], [3.775114, 5.917049, 8.118996], [5.69608, 7.698851, 7.298354], [1.896341, 5.074587, 6.300695], [3.691871, 6.805492, 5.607046], [3.796163, 0.845088, 15.008098], [5.696017, 2.536391, 16.188721], [3.796867, 4.253875, 16.840314], [3.797568, 1.697218, 17.711499], [5.700549, 3.423424, 18.611999], [5.699832, 0.86421, 19.424649], [5.697092, 1.693376, 0.825967], [7.592147, 3.422636, 1.720911], [7.605241, 0.872326, 2.580198], [5.697125, 2.607665, 3.250423], [5.696479, 8.504268, 4.333413], [5.695579, 2.522808, 13.829547], [7.597054, 4.243469, 13.206515], [3.797694, 1.700195, 12.289082], [5.695935, 3.417703, 11.401937], [5.696459, 0.847614, 10.632984], [3.796917, 2.555473, 9.744536], [5.696155, 4.25475, 8.860537], [5.696158, 1.688413, 8.08554], [7.585093, 3.406591, 7.187426], [3.77085, 0.883328, 6.296382], [5.696295, 2.527829, 5.617865], [5.695629, 5.089946, 15.008145], [7.595957, 6.783736, 16.187868], [5.696932, 8.50571, 16.842066], [5.697064, 5.940791, 17.70557], [7.596913, 7.675764, 18.604516], [7.596992, 5.10831, 19.417975], [7.596401, 5.941017, 0.803779], [1.897173, 7.680635, 1.689253], [1.89729, 5.104068, 2.561263], [7.630936, 6.832872, 3.211895], [7.627923, 4.23863, 4.396198], [7.597924, 6.769729, 13.830658], [1.896423, 8.49547, 13.206658], [5.695948, 5.942285, 12.298376], [7.599071, 7.67086, 11.41142], [7.596305, 5.093985, 10.636569], [5.696184, 6.781558, 9.768032], [7.605019, 8.501743, 8.88797], [7.617415, 5.916833, 8.118966], [1.896608, 7.666862, 7.234758], [5.696376, 5.054858, 6.245944], [7.700335, 6.80547, 5.607102], [5.696054, 6.924306, 5.542256]]}}, {"cell": "clean Σ9(221) tilt boundary", "k_mesh": [4, 4, 2], "energy_eV": -615856.3910071611, "stress_GPa": [[0.2942, -0.0, -0.0], [-0.0, -0.4854, -0.0], [-0.0, -0.0, -0.7075]], "total_site_moment_bohr_magnetons": 0.0, "start_made_by": "relaxation in the learned potential PET-OMat", "start_angstrom": {"symbols": ["Rh", "Rh", "Rh", "Rh", "Rh", "Rh", "Rh", "Rh", "Rh", "Rh", "Rh", "Rh", "Rh", "Rh", "Rh", "Rh", "Rh", "Rh", "Rh", "Rh", "Rh", "Rh", "Rh", "Rh", "Rh", "Rh", "Rh", "Rh", "Rh", "Rh", "Rh", "Rh", "Rh", "Rh", "Rh", "Rh", "Rh", "Rh", "Rh", "Rh", "Rh", "Rh", "Rh", "Rh", "Rh", "Rh", "Rh", "Rh", "Rh", "Rh", "Rh", "Rh", "Rh", "Rh", "Rh", "Rh", "Rh", "Rh", "Rh", "Rh", "Rh", "Rh", "Rh", "Rh", "Rh", "Rh", "Rh", "Rh", "Rh", "Rh", "Rh", "Rh", "Rh", "Rh", "Rh", "Rh", "Rh", "Rh", "Rh", "Rh", "Rh", "Rh", "Rh", "Rh", "Rh", "Rh", "Rh", "Rh", "Rh", "Rh", "Rh", "Rh", "Rh", "Rh", "Rh", "Rh"], "cell": [[8.060381, -0.0, -0.0], [-0.0, 8.060381, -0.0], [0.0, 0.0, 20.782022]], "positions": [[3.3586, 7.579174, 16.051456], [4.701997, 1.852554, 16.621307], [3.3586, 4.03587, 17.299337], [4.701997, 6.291034, 17.965432], [3.3586, 0.482644, 18.555604], [4.701997, 2.700612, 19.188815], [3.3586, 4.92499, 19.835748], [4.701997, 7.198304, 20.455529], [0.671807, 1.362302, 0.320441], [2.015203, 3.58027, 0.953652], [0.671807, 5.832261, 1.543824], [2.015203, 0.027043, 2.209919], [0.671807, 2.21036, 2.887949], [2.015203, 4.54412, 3.4578], [0.671807, 6.694467, 4.010562], [2.015203, 2.664277, 5.107683], [2.015203, 5.428828, 15.498694], [3.3586, 1.398637, 14.401573], [2.015203, 3.548984, 13.848811], [3.3586, 5.882744, 13.27896], [2.015203, 8.066061, 12.600929], [3.3586, 2.260843, 11.934835], [2.015203, 4.512834, 11.344663], [3.3586, 6.730802, 10.711452], [2.015203, 0.8948, 10.064519], [3.3586, 3.168114, 9.444737], [2.015203, 5.392493, 8.797804], [3.3586, 7.61046, 8.164593], [2.015203, 1.80207, 7.574421], [3.3586, 4.057234, 6.908327], [2.015203, 6.240551, 6.230296], [3.3586, 0.51393, 5.660445], [6.045394, 7.579174, 16.051456], [7.388791, 1.852554, 16.621307], [6.045394, 4.03587, 17.299337], [7.388791, 6.291034, 17.965432], [6.045394, 0.482644, 18.555604], [7.388791, 2.700612, 19.188815], [6.045394, 4.92499, 19.835748], [7.388791, 7.198304, 20.455529], [3.3586, 1.362302, 0.320441], [4.701997, 3.58027, 0.953652], [3.3586, 5.832261, 1.543824], [4.701997, 0.027043, 2.209919], [3.3586, 2.21036, 2.887949], [4.701997, 4.54412, 3.4578], [3.3586, 6.694467, 4.010562], [4.701997, 2.664277, 5.107683], [4.701997, 5.428828, 15.498694], [6.045394, 1.398637, 14.401573], [4.701997, 3.548984, 13.848811], [6.045394, 5.882744, 13.27896], [4.701997, 8.066061, 12.600929], [6.045394, 2.260843, 11.934835], [4.701997, 4.512834, 11.344663], [6.045394, 6.730802, 10.711452], [4.701997, 0.8948, 10.064519], [6.045394, 3.168114, 9.444737], [4.701997, 5.392493, 8.797804], [6.045394, 7.61046, 8.164593], [4.701997, 1.80207, 7.574421], [6.045394, 4.057234, 6.908327], [4.701997, 6.240551, 6.230296], [6.045394, 0.51393, 5.660445], [0.671807, 7.579174, 16.051456], [2.015203, 1.852554, 16.621307], [0.671807, 4.03587, 17.299337], [2.015203, 6.291034, 17.965432], [0.671807, 0.482644, 18.555604], [2.015203, 2.700612, 19.188815], [0.671807, 4.92499, 19.835748], [2.015203, 7.198304, 20.455529], [6.045394, 1.362302, 0.320441], [7.388791, 3.58027, 0.953652], [6.045394, 5.832261, 1.543824], [7.388791, 0.027043, 2.209919], [6.045394, 2.21036, 2.887949], [7.388791, 4.54412, 3.4578], [6.045394, 6.694467, 4.010562], [7.388791, 2.664277, 5.107683], [7.388791, 5.428828, 15.498694], [0.671807, 1.398637, 14.401573], [7.388791, 3.548984, 13.848811], [0.671807, 5.882744, 13.27896], [7.388791, 8.066061, 12.600929], [0.671807, 2.260843, 11.934835], [7.388791, 4.512834, 11.344663], [0.671807, 6.730802, 10.711452], [7.388791, 0.8948, 10.064519], [0.671807, 3.168114, 9.444737], [7.388791, 5.392493, 8.797804], [0.671807, 7.61046, 8.164593], [7.388791, 1.80207, 7.574421], [0.671807, 4.057234, 6.908327], [7.388791, 6.240551, 6.230296], [0.671807, 0.51393, 5.660445]]}, "relaxed_by_dft_angstrom": {"symbols": ["Rh", "Rh", "Rh", "Rh", "Rh", "Rh", "Rh", "Rh", "Rh", "Rh", "Rh", "Rh", "Rh", "Rh", "Rh", "Rh", "Rh", "Rh", "Rh", "Rh", "Rh", "Rh", "Rh", "Rh", "Rh", "Rh", "Rh", "Rh", "Rh", "Rh", "Rh", "Rh", "Rh", "Rh", "Rh", "Rh", "Rh", "Rh", "Rh", "Rh", "Rh", "Rh", "Rh", "Rh", "Rh", "Rh", "Rh", "Rh", "Rh", "Rh", "Rh", "Rh", "Rh", "Rh", "Rh", "Rh", "Rh", "Rh", "Rh", "Rh", "Rh", "Rh", "Rh", "Rh", "Rh", "Rh", "Rh", "Rh", "Rh", "Rh", "Rh", "Rh", "Rh", "Rh", "Rh", "Rh", "Rh", "Rh", "Rh", "Rh", "Rh", "Rh", "Rh", "Rh", "Rh", "Rh", "Rh", "Rh", "Rh", "Rh", "Rh", "Rh", "Rh", "Rh", "Rh", "Rh"], "cell": [[8.060381, 0.0, 0.0], [0.0, 8.060381, 0.0], [0.0, 0.0, 20.782022]], "positions": [[3.3586, 7.581341, 16.048625], [4.701997, 1.863163, 16.630248], [3.3586, 4.046292, 17.308897], [4.701997, 6.29341, 17.966564], [3.3586, 0.483321, 18.555436], [4.701997, 2.701338, 19.191984], [3.3586, 4.923671, 19.841101], [4.701997, 7.199623, 20.450177], [0.671807, 1.361575, 0.317271], [2.015203, 3.579593, 0.95382], [0.671807, 5.829884, 1.542692], [2.015203, 0.016621, 2.200359], [0.671807, 2.199751, 2.879008], [2.015203, 4.541954, 3.460631], [0.671807, 6.699629, 4.013869], [2.015203, 2.669439, 5.104376], [2.015203, 5.423666, 15.495387], [3.3586, 1.393475, 14.40488], [2.015203, 3.551151, 13.851642], [3.3586, 5.893353, 13.270019], [2.015203, 8.076483, 12.59137], [3.3586, 2.26322, 11.933703], [2.015203, 4.513511, 11.344831], [3.3586, 6.731529, 10.708282], [2.015203, 0.893481, 10.059166], [3.3586, 3.169433, 9.45009], [2.015203, 5.391766, 8.800973], [3.3586, 7.609784, 8.164425], [2.015203, 1.799694, 7.575553], [3.3586, 4.046812, 6.917886], [2.015203, 6.229941, 6.239237], [3.3586, 0.511763, 5.657614], [6.045394, 7.581341, 16.048625], [7.388791, 1.863163, 16.630248], [6.045394, 4.046292, 17.308897], [7.388791, 6.29341, 17.966564], [6.045394, 0.483321, 18.555436], [7.388791, 2.701338, 19.191984], [6.045394, 4.923671, 19.841101], [7.388791, 7.199623, 20.450177], [3.3586, 1.361575, 0.317271], [4.701997, 3.579593, 0.95382], [3.3586, 5.829884, 1.542692], [4.701997, 0.016621, 2.200359], [3.3586, 2.199751, 2.879008], [4.701997, 4.541954, 3.460631], [3.3586, 6.699629, 4.013869], [4.701997, 2.669439, 5.104376], [4.701997, 5.423666, 15.495387], [6.045394, 1.393475, 14.40488], [4.701997, 3.551151, 13.851642], [6.045394, 5.893353, 13.270019], [4.701997, 8.076483, 12.59137], [6.045394, 2.26322, 11.933703], [4.701997, 4.513511, 11.344831], [6.045394, 6.731529, 10.708282], [4.701997, 0.893481, 10.059166], [6.045394, 3.169433, 9.45009], [4.701997, 5.391766, 8.800973], [6.045394, 7.609784, 8.164425], [4.701997, 1.799694, 7.575553], [6.045394, 4.046812, 6.917886], [4.701997, 6.229941, 6.239237], [6.045394, 0.511763, 5.657614], [0.671807, 7.581341, 16.048625], [2.015203, 1.863163, 16.630248], [0.671807, 4.046292, 17.308897], [2.015203, 6.29341, 17.966564], [0.671807, 0.483321, 18.555436], [2.015203, 2.701338, 19.191984], [0.671807, 4.923671, 19.841101], [2.015203, 7.199623, 20.450177], [6.045394, 1.361575, 0.317271], [7.388791, 3.579593, 0.95382], [6.045394, 5.829884, 1.542692], [7.388791, 0.016621, 2.200359], [6.045394, 2.199751, 2.879008], [7.388791, 4.541954, 3.460631], [6.045394, 6.699629, 4.013869], [7.388791, 2.669439, 5.104376], [7.388791, 5.423666, 15.495387], [0.671807, 1.393475, 14.40488], [7.388791, 3.551151, 13.851642], [0.671807, 5.893353, 13.270019], [7.388791, 8.076483, 12.59137], [0.671807, 2.26322, 11.933703], [7.388791, 4.513511, 11.344831], [0.671807, 6.731529, 10.708282], [7.388791, 0.893481, 10.059166], [0.671807, 3.169433, 9.45009], [7.388791, 5.391766, 8.800973], [0.671807, 7.609784, 8.164425], [7.388791, 1.799694, 7.575553], [0.671807, 4.046812, 6.917886], [7.388791, 6.229941, 6.239237], [0.671807, 0.511763, 5.657614]]}}, {"cell": "Σ9(221) tilt boundary with one N", "site": "interstitial, with like sites only 2.69 Å apart, 5 neighbours at 1.99–2.04 Å and the next at 3.10", "energy_from_the_grain_eV": -1.053, "k_mesh": [4, 4, 2], "energy_eV": -616240.5450305323, "stress_GPa": [[-0.7673, -0.0, -0.0], [-0.0, -1.8829, 0.1927], [-0.0, 0.1927, -2.0333]], "total_site_moment_bohr_magnetons": 0.0, "start_made_by": "relaxation in the learned potential PET-OMat", "start_angstrom": {"symbols": ["Rh", "Rh", "Rh", "Rh", "Rh", "Rh", "Rh", "Rh", "Rh", "Rh", "Rh", "Rh", "Rh", "Rh", "Rh", "Rh", "Rh", "Rh", "Rh", "Rh", "Rh", "Rh", "Rh", "Rh", "Rh", "Rh", "Rh", "Rh", "Rh", "Rh", "Rh", "Rh", "Rh", "Rh", "Rh", "Rh", "Rh", "Rh", "Rh", "Rh", "Rh", "Rh", "Rh", "Rh", "Rh", "Rh", "Rh", "Rh", "Rh", "Rh", "Rh", "Rh", "Rh", "Rh", "Rh", "Rh", "Rh", "Rh", "Rh", "Rh", "Rh", "Rh", "Rh", "Rh", "Rh", "Rh", "Rh", "Rh", "Rh", "Rh", "Rh", "Rh", "Rh", "Rh", "Rh", "Rh", "Rh", "Rh", "Rh", "Rh", "Rh", "Rh", "Rh", "Rh", "Rh", "Rh", "Rh", "Rh", "Rh", "Rh", "Rh", "Rh", "Rh", "Rh", "Rh", "Rh", "N"], "cell": [[8.060381, 0.0, 0.0], [0.0, 8.060381, 0.0], [0.0, 0.0, 20.782022]], "positions": [[3.355899, 7.598412, 16.055341], [4.699162, 1.889024, 16.622982], [3.355899, 4.070038, 17.303405], [4.69987, 6.317416, 17.963181], [3.355899, 0.508213, 18.550479], [4.699599, 2.728617, 19.17986], [3.355899, 4.952079, 19.829291], [4.699738, 7.222977, 20.442463], [0.66894, 1.394828, 0.297764], [2.013053, 3.616806, 0.936759], [0.663234, 5.855106, 1.540425], [2.011208, 0.049045, 2.182841], [0.685262, 2.240289, 2.823335], [2.021319, 4.566742, 3.464003], [0.690441, 6.77309, 3.995753], [2.035201, 2.615614, 5.073285], [2.013372, 5.446455, 15.4947], [3.355899, 1.388786, 14.409232], [2.013095, 3.547419, 13.874911], [3.355899, 5.879352, 13.27073], [2.014012, 8.062099, 12.602729], [3.355899, 2.255316, 11.952144], [2.012906, 4.498129, 11.358095], [3.355899, 6.708612, 10.710959], [2.016638, 0.884226, 10.083478], [3.355899, 3.154592, 9.469328], [2.007167, 5.364933, 8.801773], [3.355899, 7.596792, 8.192318], [2.011854, 1.794739, 7.597078], [3.355899, 4.018773, 6.909106], [2.041183, 6.222154, 6.23096], [3.355899, 0.475974, 5.70919], [6.042926, 7.596619, 16.054305], [7.38609, 1.890047, 16.622919], [6.042192, 4.071971, 17.304558], [7.38609, 6.317602, 17.966169], [6.042326, 0.50723, 18.548798], [7.38609, 2.72403, 19.172741], [6.043933, 4.948658, 19.834849], [7.38609, 7.224344, 20.446506], [3.355899, 1.389251, 0.301725], [4.698745, 3.616806, 0.936759], [3.355899, 5.859681, 1.531742], [4.70059, 0.049045, 2.182841], [3.355899, 2.243663, 2.832584], [4.690479, 4.566742, 3.464003], [3.355899, 6.738746, 3.995455], [4.676597, 2.615614, 5.073285], [4.698427, 5.446455, 15.4947], [6.042011, 1.386659, 14.408419], [4.698703, 3.547419, 13.874911], [6.041953, 5.879405, 13.275475], [4.697786, 8.062099, 12.602729], [6.04181, 2.251114, 11.95773], [4.698892, 4.498129, 11.358095], [6.037037, 6.71441, 10.725039], [4.695161, 0.884226, 10.083478], [6.047418, 3.151063, 9.473994], [4.704631, 5.364933, 8.801773], [6.03329, 7.587569, 8.203222], [4.699944, 1.794739, 7.597078], [6.002288, 4.011809, 6.90944], [4.670616, 6.222154, 6.23096], [6.022584, 0.478265, 5.72814], [0.668872, 7.596619, 16.054305], [2.012636, 1.889024, 16.622982], [0.669606, 4.071971, 17.304558], [2.011929, 6.317416, 17.963181], [0.669472, 0.50723, 18.548798], [2.012199, 2.728617, 19.17986], [0.667865, 4.948658, 19.834849], [2.01206, 7.222977, 20.442463], [6.042858, 1.394828, 0.297764], [7.38609, 3.618678, 0.947362], [6.048564, 5.855106, 1.540425], [7.38609, 0.050428, 2.183961], [6.026536, 2.240289, 2.823335], [7.38609, 4.580477, 3.517139], [6.021357, 6.77309, 3.995753], [7.38609, 2.504053, 5.026023], [7.38609, 5.445946, 15.497027], [0.669787, 1.386659, 14.408419], [7.38609, 3.547575, 13.87829], [0.669846, 5.879405, 13.275475], [7.38609, 8.061961, 12.605036], [0.669988, 2.251114, 11.95773], [7.38609, 4.495374, 11.364366], [0.674761, 6.71441, 10.725039], [7.38609, 0.879404, 10.088554], [0.664381, 3.151063, 9.473994], [7.38609, 5.376508, 8.860818], [0.678509, 7.587569, 8.203222], [7.38609, 1.748476, 7.629761], [0.70951, 4.011809, 6.90944], [7.38609, 6.292857, 6.268449], [0.689214, 0.478265, 5.72814], [7.38609, 4.450755, 5.532592]]}, "relaxed_by_dft_angstrom": {"symbols": ["Rh", "Rh", "Rh", "Rh", "Rh", "Rh", "Rh", "Rh", "Rh", "Rh", "Rh", "Rh", "Rh", "Rh", "Rh", "Rh", "Rh", "Rh", "Rh", "Rh", "Rh", "Rh", "Rh", "Rh", "Rh", "Rh", "Rh", "Rh", "Rh", "Rh", "Rh", "Rh", "Rh", "Rh", "Rh", "Rh", "Rh", "Rh", "Rh", "Rh", "Rh", "Rh", "Rh", "Rh", "Rh", "Rh", "Rh", "Rh", "Rh", "Rh", "Rh", "Rh", "Rh", "Rh", "Rh", "Rh", "Rh", "Rh", "Rh", "Rh", "Rh", "Rh", "Rh", "Rh", "Rh", "Rh", "Rh", "Rh", "Rh", "Rh", "Rh", "Rh", "Rh", "Rh", "Rh", "Rh", "Rh", "Rh", "Rh", "Rh", "Rh", "Rh", "Rh", "Rh", "Rh", "Rh", "Rh", "Rh", "Rh", "Rh", "Rh", "Rh", "Rh", "Rh", "Rh", "Rh", "N"], "cell": [[8.060381, 0.0, 0.0], [0.0, 8.060381, 0.0], [0.0, 0.0, 20.782022]], "positions": [[3.355899, 7.597182, 16.051935], [4.698796, 1.887739, 16.621997], [3.355899, 4.067436, 17.302561], [4.700137, 6.316971, 17.961895], [3.355899, 0.506735, 18.548684], [4.699955, 2.725742, 19.180186], [3.355899, 4.949654, 19.826419], [4.699577, 7.222734, 20.439203], [0.669001, 1.391228, 0.302255], [2.010285, 3.61397, 0.935354], [0.66613, 5.856835, 1.536821], [2.012044, 0.04535, 2.18399], [0.681435, 2.236016, 2.83222], [2.025722, 4.558628, 3.452726], [0.693746, 6.762335, 3.99211], [2.039842, 2.617761, 5.076112], [2.012792, 5.444644, 15.495658], [3.355899, 1.392224, 14.409045], [2.012983, 3.549451, 13.872589], [3.355899, 5.877436, 13.272947], [2.014663, 8.059902, 12.608524], [3.355899, 2.257153, 11.953101], [2.014373, 4.499158, 11.357483], [3.355899, 6.712432, 10.71611], [2.015374, 0.891723, 10.08825], [3.355899, 3.155934, 9.465751], [2.00838, 5.368844, 8.804751], [3.355899, 7.609479, 8.203425], [2.009087, 1.796332, 7.595177], [3.355899, 4.027692, 6.907191], [2.042721, 6.235829, 6.238636], [3.355899, 0.474684, 5.699695], [6.042992, 7.59452, 16.050945], [7.38609, 1.891282, 16.619785], [6.041598, 4.070281, 17.303785], [7.38609, 6.317158, 17.965732], [6.04244, 0.504514, 18.548609], [7.38609, 2.717308, 19.170006], [6.04414, 4.945462, 19.831508], [7.38609, 7.222311, 20.446002], [3.355899, 1.385865, 0.306066], [4.701514, 3.61397, 0.935354], [3.355899, 5.860382, 1.52501], [4.699755, 0.04535, 2.18399], [3.355899, 2.239127, 2.831906], [4.686076, 4.558628, 3.452726], [3.355899, 6.723808, 3.995377], [4.671957, 2.617761, 5.076112], [4.699007, 5.444644, 15.495658], [6.040765, 1.390335, 14.409804], [4.698815, 3.549451, 13.872589], [6.042238, 5.877809, 13.275675], [4.697136, 8.059902, 12.608524], [6.041133, 2.253151, 11.96127], [4.697425, 4.499158, 11.357483], [6.037184, 6.718539, 10.727585], [4.696424, 0.891723, 10.08825], [6.048274, 3.152129, 9.470897], [4.703418, 5.368844, 8.804751], [6.032318, 7.591757, 8.209628], [4.702712, 1.796332, 7.595177], [6.0028, 4.025652, 6.902259], [4.669078, 6.235829, 6.238636], [6.019984, 0.476071, 5.7218], [0.668806, 7.59452, 16.050945], [2.013002, 1.887739, 16.621997], [0.670201, 4.070281, 17.303785], [2.011661, 6.316971, 17.961895], [0.669359, 0.504514, 18.548609], [2.011843, 2.725742, 19.180186], [0.667658, 4.945462, 19.831508], [2.012221, 7.222734, 20.439203], [6.042797, 1.391228, 0.302255], [7.38609, 3.615349, 0.946483], [6.045668, 5.856835, 1.536821], [7.38609, 0.041703, 2.188555], [6.030364, 2.236016, 2.83222], [7.38609, 4.573813, 3.500482], [6.018052, 6.762335, 3.99211], [7.38609, 2.511789, 5.035811], [7.38609, 5.445011, 15.497506], [0.671033, 1.390335, 14.409804], [7.38609, 3.548239, 13.878302], [0.66956, 5.877809, 13.275675], [7.38609, 8.058922, 12.61017], [0.670665, 2.253151, 11.96127], [7.38609, 4.494715, 11.365012], [0.674614, 6.718539, 10.727585], [7.38609, 0.883143, 10.091928], [0.663524, 3.152129, 9.470897], [7.38609, 5.377479, 8.863777], [0.67948, 7.591757, 8.209628], [7.38609, 1.74441, 7.62605], [0.708998, 4.025652, 6.902259], [7.38609, 6.302067, 6.271675], [0.691814, 0.476071, 5.7218], [7.38609, 4.451007, 5.539529]]}}, {"cell": "Σ9(221) tilt boundary with one N", "site": "interstitial, with like sites only 2.69 Å apart, 5 neighbours at 1.98–2.06 Å and the next at 2.79", "energy_from_the_grain_eV": -0.655, "k_mesh": [4, 4, 2], "energy_eV": -616240.145369763, "stress_GPa": [[-0.4469, -0.0, -0.0], [-0.0, -2.0915, 0.189], [-0.0, 0.189, -2.0915]], "total_site_moment_bohr_magnetons": 0.0, "start_made_by": "relaxation in the learned potential PET-OMat", "start_angstrom": {"symbols": ["Rh", "Rh", "Rh", "Rh", "Rh", "Rh", "Rh", "Rh", "Rh", "Rh", "Rh", "Rh", "Rh", "Rh", "Rh", "Rh", "Rh", "Rh", "Rh", "Rh", "Rh", "Rh", "Rh", "Rh", "Rh", "Rh", "Rh", "Rh", "Rh", "Rh", "Rh", "Rh", "Rh", "Rh", "Rh", "Rh", "Rh", "Rh", "Rh", "Rh", "Rh", "Rh", "Rh", "Rh", "Rh", "Rh", "Rh", "Rh", "Rh", "Rh", "Rh", "Rh", "Rh", "Rh", "Rh", "Rh", "Rh", "Rh", "Rh", "Rh", "Rh", "Rh", "Rh", "Rh", "Rh", "Rh", "Rh", "Rh", "Rh", "Rh", "Rh", "Rh", "Rh", "Rh", "Rh", "Rh", "Rh", "Rh", "Rh", "Rh", "Rh", "Rh", "Rh", "Rh", "Rh", "Rh", "Rh", "Rh", "Rh", "Rh", "Rh", "Rh", "Rh", "Rh", "Rh", "Rh", "N"], "cell": [[8.060381, 0.0, 0.0], [0.0, 8.060381, 0.0], [0.0, 0.0, 20.782022]], "positions": [[3.356516, 7.557521, 16.050946], [4.702471, 1.869277, 16.720194], [3.350898, 4.032206, 17.33498], [4.702471, 6.25505, 18.007243], [3.356766, 0.459698, 18.587566], [4.702471, 2.686338, 19.225139], [3.35323, 4.911858, 19.859681], [4.702471, 7.184388, 20.47143], [0.67228, 1.346475, 0.338768], [2.016644, 3.565907, 0.972961], [0.67228, 5.817575, 1.557321], [2.015559, 0.004046, 2.212615], [0.67228, 2.182195, 2.897983], [2.015445, 4.537394, 3.470439], [0.67228, 6.690284, 4.022894], [2.015543, 2.677481, 5.109436], [2.014546, 5.391879, 15.503666], [3.310039, 1.49331, 14.450136], [2.000272, 3.601795, 13.790988], [3.338246, 5.85777, 13.236896], [1.994151, 8.105406, 12.58168], [3.351795, 2.290929, 11.90103], [2.01167, 4.533226, 11.316829], [3.360456, 6.764981, 10.703951], [2.01606, 0.91015, 10.047148], [3.360098, 3.17939, 9.432258], [2.016252, 5.415548, 8.797785], [3.360647, 7.628602, 8.15987], [2.015848, 1.80969, 7.565808], [3.357828, 4.063126, 6.913276], [2.016011, 6.245159, 6.242695], [3.357959, 0.519526, 5.64463], [6.048426, 7.557521, 16.050946], [7.405109, 1.846066, 16.686261], [6.054043, 4.032206, 17.33498], [7.384199, 6.282788, 17.974077], [6.048176, 0.459698, 18.587566], [7.390708, 2.685203, 19.21849], [6.051712, 4.911858, 19.859681], [7.391282, 7.181726, 20.465929], [3.358353, 1.347393, 0.337885], [4.702471, 3.566114, 0.971909], [3.358679, 5.815869, 1.556791], [4.702471, 0.00425, 2.213708], [3.358192, 2.18627, 2.892529], [4.702471, 4.537906, 3.470691], [3.358863, 6.689857, 4.021685], [4.702471, 2.677108, 5.108191], [4.702471, 5.33417, 15.512892], [6.094903, 1.49331, 14.450136], [4.702471, 3.602123, 13.765498], [6.066696, 5.85777, 13.236896], [4.702471, 8.054495, 12.628425], [6.053147, 2.290929, 11.90103], [4.702471, 4.535973, 11.305273], [6.044486, 6.764981, 10.703951], [4.702471, 0.908377, 10.057955], [6.044844, 3.17939, 9.432258], [4.702471, 5.411335, 8.79086], [6.044295, 7.628602, 8.15987], [4.702471, 1.816241, 7.554209], [6.047114, 4.063126, 6.913276], [4.702471, 6.247187, 6.242887], [6.046983, 0.519526, 5.64463], [0.67228, 7.568891, 16.049037], [1.999833, 1.846066, 16.686261], [0.67228, 4.036127, 17.332602], [2.020743, 6.282788, 17.974077], [0.67228, 0.464059, 18.578498], [2.014233, 2.685203, 19.21849], [0.67228, 4.902425, 19.870485], [2.01366, 7.181726, 20.465929], [6.046589, 1.347393, 0.337885], [7.388298, 3.565907, 0.972961], [6.046263, 5.815869, 1.556791], [7.389383, 0.004046, 2.212615], [6.04675, 2.18627, 2.892529], [7.389497, 4.537394, 3.470439], [6.046079, 6.689857, 4.021685], [7.389399, 2.677481, 5.109436], [7.390396, 5.391879, 15.503666], [0.67228, 1.444323, 14.423076], [7.40467, 3.601795, 13.790988], [0.67228, 5.953842, 13.293212], [7.410791, 8.105406, 12.58168], [0.67228, 2.27795, 11.914937], [7.393272, 4.533226, 11.316829], [0.67228, 6.752853, 10.706422], [7.388882, 0.91015, 10.047148], [0.67228, 3.187091, 9.43372], [7.388689, 5.415548, 8.797785], [0.67228, 7.626749, 8.15523], [7.389093, 1.80969, 7.565808], [0.67228, 4.062625, 6.913846], [7.388931, 6.245159, 6.242695], [0.67228, 0.520803, 5.646574], [4.702471, 8.115798, 14.59828]]}, "relaxed_by_dft_angstrom": {"symbols": ["Rh", "Rh", "Rh", "Rh", "Rh", "Rh", "Rh", "Rh", "Rh", "Rh", "Rh", "Rh", "Rh", "Rh", "Rh", "Rh", "Rh", "Rh", "Rh", "Rh", "Rh", "Rh", "Rh", "Rh", "Rh", "Rh", "Rh", "Rh", "Rh", "Rh", "Rh", "Rh", "Rh", "Rh", "Rh", "Rh", "Rh", "Rh", "Rh", "Rh", "Rh", "Rh", "Rh", "Rh", "Rh", "Rh", "Rh", "Rh", "Rh", "Rh", "Rh", "Rh", "Rh", "Rh", "Rh", "Rh", "Rh", "Rh", "Rh", "Rh", "Rh", "Rh", "Rh", "Rh", "Rh", "Rh", "Rh", "Rh", "Rh", "Rh", "Rh", "Rh", "Rh", "Rh", "Rh", "Rh", "Rh", "Rh", "Rh", "Rh", "Rh", "Rh", "Rh", "Rh", "Rh", "Rh", "Rh", "Rh", "Rh", "Rh", "Rh", "Rh", "Rh", "Rh", "Rh", "Rh", "N"], "cell": [[8.060381, 0.0, 0.0], [0.0, 8.060381, 0.0], [0.0, 0.0, 20.782022]], "positions": [[3.35683, 7.560208, 16.0652], [4.702471, 1.861722, 16.718113], [3.354009, 4.031973, 17.32596], [4.702471, 6.25792, 18.008621], [3.356544, 0.464284, 18.594424], [4.702471, 2.689321, 19.224155], [3.351098, 4.912423, 19.858538], [4.702471, 7.185308, 20.473973], [0.67228, 1.348445, 0.33715], [2.016585, 3.566046, 0.975714], [0.67228, 5.817089, 1.557977], [2.015193, 0.004385, 2.211726], [0.67228, 2.181459, 2.898364], [2.016035, 4.536697, 3.471407], [0.67228, 6.69004, 4.022641], [2.014039, 2.677603, 5.11089], [2.013776, 5.402235, 15.505393], [3.313756, 1.487969, 14.440678], [1.997795, 3.601936, 13.800413], [3.336499, 5.851242, 13.236564], [1.992623, 8.099441, 12.583027], [3.352361, 2.294519, 11.905822], [2.010387, 4.528481, 11.313912], [3.358636, 6.760008, 10.702159], [2.016074, 0.91036, 10.05043], [3.361203, 3.175543, 9.431083], [2.015609, 5.410577, 8.795674], [3.360631, 7.62967, 8.162682], [2.016813, 1.809166, 7.566381], [3.35785, 4.066325, 6.909747], [2.01755, 6.249609, 6.242746], [3.356984, 0.518286, 5.646413], [6.048112, 7.560208, 16.0652], [7.397271, 1.84848, 16.675111], [6.050933, 4.031973, 17.32596], [7.38357, 6.282285, 17.972799], [6.048398, 0.464284, 18.594424], [7.391304, 2.690772, 19.214224], [6.053843, 4.912423, 19.858538], [7.39253, 7.184108, 20.468033], [3.358068, 1.351783, 0.340852], [4.702471, 3.569452, 0.969429], [3.358712, 5.815777, 1.556219], [4.702471, 0.004221, 2.215797], [3.357572, 2.188393, 2.893225], [4.702471, 4.537577, 3.469529], [3.358429, 6.688992, 4.020302], [4.702471, 2.677931, 5.106759], [4.702471, 5.341147, 15.510367], [6.091186, 1.487969, 14.440678], [4.702471, 3.602362, 13.77486], [6.068443, 5.851242, 13.236564], [4.702471, 8.038095, 12.624283], [6.052581, 2.294519, 11.905822], [4.702471, 4.535893, 11.30213], [6.046306, 6.760008, 10.702159], [4.702471, 0.909307, 10.064392], [6.043738, 3.175543, 9.431083], [4.702471, 5.409364, 8.78964], [6.044311, 7.62967, 8.162682], [4.702471, 1.817443, 7.549583], [6.047091, 4.066325, 6.909747], [4.702471, 6.251699, 6.242664], [6.047958, 0.518286, 5.646413], [0.67228, 7.572735, 16.058363], [2.007671, 1.84848, 16.675111], [0.67228, 4.03283, 17.333916], [2.021372, 6.282285, 17.972799], [0.67228, 0.466988, 18.576767], [2.013637, 2.690772, 19.214224], [0.67228, 4.906062, 19.86923], [2.012412, 7.184108, 20.468033], [6.046874, 1.351783, 0.340852], [7.388357, 3.566046, 0.975714], [6.046229, 5.815777, 1.556219], [7.389749, 0.004385, 2.211726], [6.04737, 2.188393, 2.893225], [7.388907, 4.536697, 3.471407], [6.046513, 6.688992, 4.020302], [7.390903, 2.677603, 5.11089], [7.391165, 5.402235, 15.505393], [0.67228, 1.435786, 14.415128], [7.407147, 3.601936, 13.800413], [0.67228, 5.948315, 13.286194], [7.412319, 8.099441, 12.583027], [0.67228, 2.282105, 11.918039], [7.394555, 4.528481, 11.313912], [0.67228, 6.750565, 10.702876], [7.388868, 0.91036, 10.05043], [0.67228, 3.183044, 9.431003], [7.389333, 5.410577, 8.795674], [0.67228, 7.626727, 8.155624], [7.388129, 1.809166, 7.566381], [0.67228, 4.067614, 6.911559], [7.387392, 6.249609, 6.242746], [0.67228, 0.521677, 5.646597], [4.702471, 8.104544, 14.600005]]}}, {"cell": "Σ9(221) tilt boundary with one N", "site": "interstitial, with like sites only 2.69 Å apart, 6 neighbours at 2.05–2.16 Å and the next at 2.88", "energy_from_the_grain_eV": -0.623, "k_mesh": [4, 4, 2], "energy_eV": -616240.1232464479, "stress_GPa": [[-0.4205, -0.0, -0.0], [-0.0, -1.6221, 0.3119], [-0.0, 0.3119, -1.6835]], "total_site_moment_bohr_magnetons": 0.0, "start_made_by": "relaxation in the learned potential PET-OMat", "start_angstrom": {"symbols": ["Rh", "Rh", "Rh", "Rh", "Rh", "Rh", "Rh", "Rh", "Rh", "Rh", "Rh", "Rh", "Rh", "Rh", "Rh", "Rh", "Rh", "Rh", "Rh", "Rh", "Rh", "Rh", "Rh", "Rh", "Rh", "Rh", "Rh", "Rh", "Rh", "Rh", "Rh", "Rh", "Rh", "Rh", "Rh", "Rh", "Rh", "Rh", "Rh", "Rh", "Rh", "Rh", "Rh", "Rh", "Rh", "Rh", "Rh", "Rh", "Rh", "Rh", "Rh", "Rh", "Rh", "Rh", "Rh", "Rh", "Rh", "Rh", "Rh", "Rh", "Rh", "Rh", "Rh", "Rh", "Rh", "Rh", "Rh", "Rh", "Rh", "Rh", "Rh", "Rh", "Rh", "Rh", "Rh", "Rh", "Rh", "Rh", "Rh", "Rh", "Rh", "Rh", "Rh", "Rh", "Rh", "Rh", "Rh", "Rh", "Rh", "Rh", "Rh", "Rh", "Rh", "Rh", "Rh", "Rh", "N"], "cell": [[8.060381, 0.0, 0.0], [0.0, 8.060381, 0.0], [0.0, 0.0, 20.782022]], "positions": [[3.359074, 7.598234, 16.059703], [4.70285, 1.891501, 16.622588], [3.359074, 4.074388, 17.306327], [4.703167, 6.317638, 17.965008], [3.359074, 0.510386, 18.551526], [4.702383, 2.728838, 19.180595], [3.359074, 4.948087, 19.834174], [4.707094, 7.226388, 20.444285], [0.672218, 1.398186, 0.299757], [2.019543, 3.618096, 0.950457], [0.67819, 5.849827, 1.546903], [2.00609, 0.046489, 2.180614], [0.668855, 2.246627, 2.83738], [2.01002, 4.549607, 3.525699], [0.641792, 6.761456, 3.997191], [1.978466, 2.559785, 5.083566], [2.015514, 5.447827, 15.493584], [3.359074, 1.378621, 14.405297], [2.014916, 3.540701, 13.877827], [3.359074, 5.868025, 13.268], [2.014932, 8.053189, 12.601639], [3.359074, 2.243944, 11.958447], [2.017987, 4.488894, 11.35322], [3.359074, 6.704657, 10.718192], [2.015057, 0.874225, 10.079945], [3.359074, 3.150771, 9.457434], [2.016012, 5.352602, 8.810588], [3.359074, 7.585895, 8.203831], [2.014791, 1.785486, 7.609488], [3.359074, 4.003676, 6.821017], [1.989004, 6.230565, 6.2604], [3.359074, 0.513587, 5.740123], [6.046365, 7.598079, 16.061639], [7.389264, 1.895699, 16.615522], [6.045507, 4.072952, 17.305389], [7.389264, 6.31599, 17.967777], [6.045783, 0.509922, 18.552673], [7.389264, 2.732134, 19.178368], [6.045053, 4.951253, 19.837955], [7.389264, 7.226534, 20.444003], [3.359074, 1.397569, 0.30445], [4.698605, 3.618096, 0.950457], [3.359074, 5.869463, 1.502005], [4.712058, 0.046489, 2.180614], [3.359074, 2.226302, 2.854829], [4.708128, 4.549607, 3.525699], [3.359074, 6.851971, 3.989292], [4.739682, 2.559785, 5.083566], [4.702634, 5.447827, 15.493584], [6.045428, 1.37696, 14.405881], [4.703232, 3.540701, 13.877827], [6.045753, 5.869358, 13.269931], [4.703216, 8.053189, 12.601639], [6.04448, 2.247491, 11.951219], [4.70016, 4.488894, 11.35322], [6.044657, 6.703436, 10.713921], [4.703091, 0.874225, 10.079945], [6.045407, 3.148856, 9.469872], [4.702136, 5.352602, 8.810588], [6.048024, 7.579489, 8.195165], [4.703357, 1.785486, 7.609488], [6.065754, 3.992748, 6.926341], [4.729143, 6.230565, 6.2604], [6.051198, 0.462956, 5.730614], [0.671783, 7.598079, 16.061639], [2.015297, 1.891501, 16.622588], [0.672641, 4.072952, 17.305389], [2.014981, 6.317638, 17.965008], [0.672364, 0.509922, 18.552673], [2.015765, 2.728838, 19.180595], [0.673095, 4.951253, 19.837955], [2.011054, 7.226388, 20.444285], [6.045929, 1.398186, 0.299757], [7.389264, 3.617389, 0.939818], [6.039958, 5.849827, 1.546903], [7.389264, 0.060244, 2.181756], [6.049293, 2.246627, 2.83738], [7.389264, 4.564208, 3.485326], [6.076356, 6.761456, 3.997191], [7.389264, 2.611649, 5.087707], [7.389264, 5.447939, 15.494494], [0.67272, 1.37696, 14.405881], [7.389264, 3.538651, 13.881835], [0.672395, 5.869358, 13.269931], [7.389264, 8.051682, 12.597713], [0.673668, 2.247491, 11.951219], [7.389264, 4.491845, 11.36207], [0.673491, 6.703436, 10.713921], [7.389264, 0.879955, 10.090144], [0.672741, 3.148856, 9.469872], [7.389264, 5.358351, 8.805173], [0.670124, 7.579489, 8.195165], [7.389264, 1.778101, 7.603442], [0.652394, 3.992748, 6.926341], [7.389264, 6.188989, 6.238692], [0.66695, 0.462956, 5.730614], [3.359074, 5.072115, 5.022906]]}, "relaxed_by_dft_angstrom": {"symbols": ["Rh", "Rh", "Rh", "Rh", "Rh", "Rh", "Rh", "Rh", "Rh", "Rh", "Rh", "Rh", "Rh", "Rh", "Rh", "Rh", "Rh", "Rh", "Rh", "Rh", "Rh", "Rh", "Rh", "Rh", "Rh", "Rh", "Rh", "Rh", "Rh", "Rh", "Rh", "Rh", "Rh", "Rh", "Rh", "Rh", "Rh", "Rh", "Rh", "Rh", "Rh", "Rh", "Rh", "Rh", "Rh", "Rh", "Rh", "Rh", "Rh", "Rh", "Rh", "Rh", "Rh", "Rh", "Rh", "Rh", "Rh", "Rh", "Rh", "Rh", "Rh", "Rh", "Rh", "Rh", "Rh", "Rh", "Rh", "Rh", "Rh", "Rh", "Rh", "Rh", "Rh", "Rh", "Rh", "Rh", "Rh", "Rh", "Rh", "Rh", "Rh", "Rh", "Rh", "Rh", "Rh", "Rh", "Rh", "Rh", "Rh", "Rh", "Rh", "Rh", "Rh", "Rh", "Rh", "Rh", "N"], "cell": [[8.060381, 0.0, 0.0], [0.0, 8.060381, 0.0], [0.0, 0.0, 20.782022]], "positions": [[3.359074, 7.593148, 16.053541], [4.703204, 1.887883, 16.623221], [3.359074, 4.070103, 17.303598], [4.702882, 6.317253, 17.964414], [3.359074, 0.506213, 18.552222], [4.702343, 2.723084, 19.180497], [3.359074, 4.946599, 19.830702], [4.707906, 7.227541, 20.44232], [0.670538, 1.393371, 0.303747], [2.01937, 3.614739, 0.946757], [0.682643, 5.847772, 1.544414], [2.003006, 0.04646, 2.184469], [0.673182, 2.245715, 2.843082], [2.012224, 4.548026, 3.519975], [0.642667, 6.747579, 3.993772], [1.970582, 2.567869, 5.094233], [2.014726, 5.443303, 15.495042], [3.359074, 1.382704, 14.407658], [2.015189, 3.543768, 13.871284], [3.359074, 5.868309, 13.270437], [2.015486, 8.054672, 12.604701], [3.359074, 2.244551, 11.960516], [2.018588, 4.489575, 11.350414], [3.359074, 6.707249, 10.722409], [2.013565, 0.878005, 10.080847], [3.359074, 3.14802, 9.45044], [2.015572, 5.357746, 8.815146], [3.359074, 7.596106, 8.209468], [2.01202, 1.779639, 7.606135], [3.359074, 4.00756, 6.829815], [1.988705, 6.231353, 6.264803], [3.359074, 0.522228, 5.726158], [6.046581, 7.594914, 16.054751], [7.389264, 1.892016, 16.62067], [6.045263, 4.069396, 17.305858], [7.389264, 6.31536, 17.96531], [6.04652, 0.506723, 18.55008], [7.389264, 2.729695, 19.1797], [6.044467, 4.948268, 19.834132], [7.389264, 7.220805, 20.444618], [3.359074, 1.395226, 0.30724], [4.698777, 3.614739, 0.946757], [3.359074, 5.867673, 1.504717], [4.715142, 0.04646, 2.184469], [3.359074, 2.22792, 2.860402], [4.705924, 4.548026, 3.519975], [3.359074, 6.84907, 3.98892], [4.747566, 2.567869, 5.094233], [4.703422, 5.443303, 15.495042], [6.047802, 1.384555, 14.407292], [4.702959, 3.543768, 13.871284], [6.044241, 5.869893, 13.271528], [4.702662, 8.054672, 12.604701], [6.043624, 2.250037, 11.952535], [4.69956, 4.489575, 11.350414], [6.045498, 6.708099, 10.718171], [4.704582, 0.878005, 10.080847], [6.045398, 3.147741, 9.466503], [4.702576, 5.357746, 8.815146], [6.050319, 7.581329, 8.1985], [4.706127, 1.779639, 7.606135], [6.068806, 4.000854, 6.924171], [4.729443, 6.231353, 6.264803], [6.053483, 0.46228, 5.718291], [0.671567, 7.594914, 16.054751], [2.014944, 1.887883, 16.623221], [0.672885, 4.069396, 17.305858], [2.015266, 6.317253, 17.964414], [0.671628, 0.506723, 18.55008], [2.015805, 2.723084, 19.180497], [0.673681, 4.948268, 19.834132], [2.010242, 7.227541, 20.44232], [6.04761, 1.393371, 0.303747], [7.389264, 3.615943, 0.940146], [6.035505, 5.847772, 1.544414], [7.389264, 0.060385, 2.181852], [6.044966, 2.245715, 2.843082], [7.389264, 4.560666, 3.47166], [6.075481, 6.747579, 3.993772], [7.389264, 2.620456, 5.089158], [7.389264, 5.443034, 15.495229], [0.670345, 1.384555, 14.407292], [7.389264, 3.542832, 13.875916], [0.673907, 5.869893, 13.271528], [7.389264, 8.050274, 12.603602], [0.674523, 2.250037, 11.952535], [7.389264, 4.493015, 11.359153], [0.672649, 6.708099, 10.718171], [7.389264, 0.884406, 10.097509], [0.67275, 3.147741, 9.466503], [7.389264, 5.36207, 8.80634], [0.667828, 7.581329, 8.1985], [7.389264, 1.771678, 7.604277], [0.649342, 4.000854, 6.924171], [7.389264, 6.197434, 6.239001], [0.664665, 0.46228, 5.718291], [3.359074, 5.088275, 5.039504]]}}, {"cell": "clean Σ5(100) twist boundary", "k_mesh": [4, 4, 2], "energy_eV": -641516.1895458375, "stress_GPa": [[0.8023, 0.0, -0.0], [0.0, 0.8023, -0.0], [-0.0, -0.0, -0.1472]], "total_site_moment_bohr_magnetons": 0.0, "start_made_by": "relaxation in the learned potential PET-OMat", "start_angstrom": {"symbols": ["Rh", "Rh", "Rh", "Rh", "Rh", "Rh", "Rh", "Rh", "Rh", "Rh", "Rh", "Rh", "Rh", "Rh", "Rh", "Rh", "Rh", "Rh", "Rh", "Rh", "Rh", "Rh", "Rh", "Rh", "Rh", "Rh", "Rh", "Rh", "Rh", "Rh", "Rh", "Rh", "Rh", "Rh", "Rh", "Rh", "Rh", "Rh", "Rh", "Rh", "Rh", "Rh", "Rh", "Rh", "Rh", "Rh", "Rh", "Rh", "Rh", "Rh", "Rh", "Rh", "Rh", "Rh", "Rh", "Rh", "Rh", "Rh", "Rh", "Rh", "Rh", "Rh", "Rh", "Rh", "Rh", "Rh", "Rh", "Rh", "Rh", "Rh", "Rh", "Rh", "Rh", "Rh", "Rh", "Rh", "Rh", "Rh", "Rh", "Rh", "Rh", "Rh", "Rh", "Rh", "Rh", "Rh", "Rh", "Rh", "Rh", "Rh", "Rh", "Rh", "Rh", "Rh", "Rh", "Rh", "Rh", "Rh", "Rh", "Rh"], "cell": [[8.060381, -2.686794, 0.0], [2.686794, 8.060381, 0.0], [0.0, 0.0, 19.503282]], "positions": [[8.083359, 2.701958, 15.791338], [2.668111, 2.695696, 15.791338], [2.692072, 5.36479, 15.791338], [8.062528, -2.67476, 15.519738], [8.059397, 0.032864, 15.791338], [9.422802, 4.045449, 17.599945], [4.035563, 4.025347, 17.599945], [6.715907, 1.372307, 17.599945], [1.328668, 1.352205, 17.599945], [1.345544, 4.042224, 17.627482], [0.002148, 0.012033, 0.010569], [8.048191, 0.004111, 0.010569], [8.054606, 2.713164, 0.010569], [2.696864, 2.68449, 0.010569], [2.703279, 5.393543, 0.010569], [1.328668, 1.352205, 1.924476], [1.345544, 4.042224, 1.896938], [9.422802, 4.045449, 1.924476], [4.035563, 4.025347, 1.924476], [6.715907, 1.372307, 1.924476], [2.668111, 2.695696, 3.733082], [2.692072, 5.36479, 3.733082], [5.375735, 2.698827, 4.004682], [8.059397, 0.032864, 3.733082], [8.083359, 2.701958, 3.733082], [2.972624, 6.206444, 13.484723], [7.778846, -0.80879, 13.484723], [7.241705, 2.98251, 13.484723], [9.405925, 1.35543, 13.756323], [3.509765, 2.415144, 13.484723], [7.537876, 1.098317, 11.676117], [1.602657, 2.174174, 11.676117], [9.148812, 3.22348, 11.676117], [3.213594, 4.299337, 11.676117], [5.375735, 2.698827, 11.64858], [9.405925, 1.35543, 9.76221], [3.480039, 2.423431, 9.76221], [2.964337, 6.176718, 9.76221], [7.787133, -0.779064, 9.76221], [7.271431, 2.974223, 9.76221], [3.213594, 4.299337, 7.848304], [8.062528, -2.67476, 7.875841], [7.537876, 1.098317, 7.848304], [1.602657, 2.174174, 7.848304], [9.148812, 3.22348, 7.848304], [7.778846, -0.80879, 6.039697], [7.241705, 2.98251, 6.039697], [9.405925, 1.35543, 5.768097], [3.509765, 2.415144, 6.039697], [2.972624, 6.206444, 6.039697], [2.709772, 0.015165, 15.791338], [8.041698, 5.382489, 15.791338], [5.378866, -0.008797, 15.791338], [5.375735, 2.698827, 15.519738], [5.372603, 5.406451, 15.791338], [4.049214, 1.358655, 17.599945], [6.722357, -1.34824, 17.599945], [4.029113, 6.745894, 17.599945], [6.702255, 4.038999, 17.599945], [4.032338, -1.331364, 17.627482], [5.375735, 2.698827, 0.010569], [5.361397, 5.377698, 0.010569], [2.681018, 0.026371, 0.010569], [8.070451, 5.371283, 0.010569], [5.390072, 0.019956, 0.010569], [6.702255, 4.038999, 1.924476], [4.032338, -1.331364, 1.896938], [4.049214, 1.358655, 1.924476], [6.722357, -1.34824, 1.924476], [4.029113, 6.745894, 1.924476], [8.041698, 5.382489, 3.733082], [5.378866, -0.008797, 3.733082], [8.062528, -2.67476, 4.004682], [5.372603, 5.406451, 3.733082], [2.709772, 0.015165, 3.733082], [5.659418, 0.832857, 13.484723], [5.092052, 4.564797, 13.484723], [1.868117, 0.295716, 13.484723], [4.032338, -1.331364, 13.756323], [8.883352, 5.101938, 13.484723], [4.851082, 6.471904, 11.676117], [6.976245, 4.860968, 11.676117], [3.775225, 0.536686, 11.676117], [5.900388, -1.07425, 11.676117], [8.062528, -2.67476, 11.64858], [4.032338, -1.331364, 9.76221], [8.853626, 5.110225, 9.76221], [5.65113, 0.803131, 9.76221], [5.100339, 4.594523, 9.76221], [1.897844, 0.287429, 9.76221], [5.900388, -1.07425, 7.848304], [5.375735, 2.698827, 7.875841], [4.851082, 6.471904, 7.848304], [6.976245, 4.860968, 7.848304], [3.775225, 0.536686, 7.848304], [5.092052, 4.564797, 6.039697], [1.868117, 0.295716, 6.039697], [4.032338, -1.331364, 5.768097], [8.883352, 5.101938, 6.039697], [5.659418, 0.832857, 6.039697]]}, "relaxed_by_dft_angstrom": {"symbols": ["Rh", "Rh", "Rh", "Rh", "Rh", "Rh", "Rh", "Rh", "Rh", "Rh", "Rh", "Rh", "Rh", "Rh", "Rh", "Rh", "Rh", "Rh", "Rh", "Rh", "Rh", "Rh", "Rh", "Rh", "Rh", "Rh", "Rh", "Rh", "Rh", "Rh", "Rh", "Rh", "Rh", "Rh", "Rh", "Rh", "Rh", "Rh", "Rh", "Rh", "Rh", "Rh", "Rh", "Rh", "Rh", "Rh", "Rh", "Rh", "Rh", "Rh", "Rh", "Rh", "Rh", "Rh", "Rh", "Rh", "Rh", "Rh", "Rh", "Rh", "Rh", "Rh", "Rh", "Rh", "Rh", "Rh", "Rh", "Rh", "Rh", "Rh", "Rh", "Rh", "Rh", "Rh", "Rh", "Rh", "Rh", "Rh", "Rh", "Rh", "Rh", "Rh", "Rh", "Rh", "Rh", "Rh", "Rh", "Rh", "Rh", "Rh", "Rh", "Rh", "Rh", "Rh", "Rh", "Rh", "Rh", "Rh", "Rh", "Rh"], "cell": [[8.060381, -2.686794, 0.0], [2.686794, 8.060381, 0.0], [0.0, 0.0, 19.503282]], "positions": [[8.09272, 2.694908, 15.78222], [2.65875, 2.702746, 15.78222], [2.685023, 5.35543, 15.78222], [8.062528, -2.674761, 15.528626], [8.066447, 0.042224, 15.78222], [9.417969, 4.045945, 17.601695], [4.03606, 4.030181, 17.601695], [6.71541, 1.367473, 17.601695], [1.333501, 1.351709, 17.601695], [1.345544, 4.042224, 17.639641], [0.002147, 0.012033, 0.010569], [8.04953, 7.3e-05, 0.010569], [8.050569, 2.711825, 0.010569], [2.700901, 2.685829, 0.010569], [2.701939, 5.397581, 0.010569], [1.333501, 1.351709, 1.922726], [1.345544, 4.042224, 1.884779], [9.417969, 4.045945, 1.922726], [4.03606, 4.030181, 1.922726], [6.71541, 1.367473, 1.922726], [2.65875, 2.702746, 3.7422], [2.685023, 5.35543, 3.7422], [5.375735, 2.698827, 3.995795], [8.066447, 0.042224, 3.7422], [8.09272, 2.694908, 3.7422], [2.9726, 6.218163, 13.493841], [7.778869, -0.820509, 13.493841], [7.229986, 2.982486, 13.493841], [9.405925, 1.35543, 13.747436], [3.521483, 2.415168, 13.493841], [7.535373, 1.094152, 11.674367], [1.606822, 2.171672, 11.674367], [9.144648, 3.225982, 11.674367], [3.216097, 4.303502, 11.674367], [5.375735, 2.698827, 11.63642], [9.405925, 1.35543, 9.76221], [3.477612, 2.426925, 9.76221], [2.960843, 6.174292, 9.76221], [7.790626, -0.776638, 9.76221], [7.273857, 2.970729, 9.76221], [3.216097, 4.303502, 7.850054], [8.062528, -2.674761, 7.888], [7.535373, 1.094152, 7.850054], [1.606822, 2.171672, 7.850054], [9.144648, 3.225982, 7.850054], [7.778869, -0.820509, 6.030579], [7.229986, 2.982486, 6.030579], [9.405925, 1.35543, 5.776985], [3.521483, 2.415168, 6.030579], [2.9726, 6.218163, 6.030579], [2.719132, 0.008115, 15.78222], [8.032337, 5.389539, 15.78222], [5.371816, -0.018158, 15.78222], [5.375735, 2.698827, 15.528626], [5.379654, 5.415812, 15.78222], [4.044381, 1.359152, 17.601695], [6.722853, -1.343407, 17.601695], [4.028616, 6.741061, 17.601695], [6.707088, 4.038502, 17.601695], [4.032338, -1.331364, 17.639641], [5.375735, 2.698827, 0.010569], [5.362737, 5.373661, 0.010569], [2.676981, 0.025032, 0.010569], [8.074489, 5.372622, 0.010569], [5.388733, 0.023993, 0.010569], [6.707088, 4.038502, 1.922726], [4.032338, -1.331364, 1.884779], [4.044381, 1.359152, 1.922726], [6.722853, -1.343407, 1.922726], [4.028616, 6.741061, 1.922726], [8.032337, 5.389539, 3.7422], [5.371816, -0.018158, 3.7422], [8.062528, -2.674761, 3.995795], [5.379654, 5.415812, 3.7422], [2.719132, 0.008115, 3.7422], [5.659394, 0.844576, 13.493841], [5.092076, 4.553078, 13.493841], [1.856399, 0.295693, 13.493841], [4.032338, -1.331364, 13.747436], [8.895071, 5.101961, 13.493841], [4.84858, 6.46774, 11.674367], [6.98041, 4.858465, 11.674367], [3.77106, 0.539189, 11.674367], [5.90289, -1.070086, 11.674367], [8.062528, -2.674761, 11.63642], [4.032338, -1.331364, 9.76221], [8.8512, 5.113719, 9.76221], [5.647637, 0.800705, 9.76221], [5.103833, 4.596949, 9.76221], [1.90027, 0.283935, 9.76221], [5.90289, -1.070086, 7.850054], [5.375735, 2.698827, 7.888], [4.84858, 6.46774, 7.850054], [6.98041, 4.858465, 7.850054], [3.77106, 0.539189, 7.850054], [5.092076, 4.553078, 6.030579], [1.856399, 0.295693, 6.030579], [4.032338, -1.331364, 5.776985], [8.895071, 5.101961, 6.030579], [5.659394, 0.844576, 6.030579]]}}, {"cell": "Σ5(100) twist boundary with one N", "site": "interstitial, 4 neighbours at 1.89 Å and the next at 3.18", "energy_from_the_grain_eV": -1.033, "k_mesh": [4, 4, 2], "energy_eV": -641900.31392935, "stress_GPa": [[-0.6489, -0.0827, 0.0], [-0.0827, -0.8694, -0.0], [0.0, -0.0, -1.7437]], "total_site_moment_bohr_magnetons": 0.0, "start_made_by": "relaxation in the learned potential PET-OMat", "start_angstrom": {"symbols": ["Rh", "Rh", "Rh", "Rh", "Rh", "Rh", "Rh", "Rh", "Rh", "Rh", "Rh", "Rh", "Rh", "Rh", "Rh", "Rh", "Rh", "Rh", "Rh", "Rh", "Rh", "Rh", "Rh", "Rh", "Rh", "Rh", "Rh", "Rh", "Rh", "Rh", "Rh", "Rh", "Rh", "Rh", "Rh", "Rh", "Rh", "Rh", "Rh", "Rh", "Rh", "Rh", "Rh", "Rh", "Rh", "Rh", "Rh", "Rh", "Rh", "Rh", "Rh", "Rh", "Rh", "Rh", "Rh", "Rh", "Rh", "Rh", "Rh", "Rh", "Rh", "Rh", "Rh", "Rh", "Rh", "Rh", "Rh", "Rh", "Rh", "Rh", "Rh", "Rh", "Rh", "Rh", "Rh", "Rh", "Rh", "Rh", "Rh", "Rh", "Rh", "Rh", "Rh", "Rh", "Rh", "Rh", "Rh", "Rh", "Rh", "Rh", "Rh", "Rh", "Rh", "Rh", "Rh", "Rh", "Rh", "Rh", "Rh", "Rh", "N"], "cell": [[8.060381, -2.686794, 0.0], [2.686794, 8.060381, 0.0], [0.0, 0.0, 19.503282]], "positions": [[8.095774, 2.695571, 15.781066], [2.658245, 2.703627, 15.782745], [2.686879, 5.356287, 15.78227], [8.06536, -2.671623, 15.530985], [8.067557, 0.04388, 15.784148], [9.422576, 4.051113, 17.591098], [4.038222, 4.03131, 17.594574], [6.717951, 1.367739, 17.59851], [1.334564, 1.353343, 17.597985], [1.347677, 4.043029, 17.634011], [0.004664, 0.010759, 0.001541], [8.051508, 0.003995, 0.005097], [8.046096, 2.721035, -0.009553], [2.702164, 2.685725, 0.007935], [2.69741, 5.393587, -0.010728], [1.319626, 1.348874, 1.900533], [1.335042, 4.060156, 1.850945], [9.417889, 4.053296, 1.905405], [4.042455, 4.044907, 1.896114], [6.715669, 1.374707, 1.909659], [2.602268, 2.835447, 3.717843], [2.681768, 5.386263, 3.733517], [5.421637, 2.703475, 3.974358], [8.047396, 0.05253, 3.737467], [8.090472, 2.701964, 3.736846], [2.975587, 6.222414, 13.502524], [7.78078, -0.81645, 13.500646], [7.228979, 2.984502, 13.503728], [9.408325, 1.357271, 13.75381], [3.523455, 2.415223, 13.502049], [7.53454, 1.095543, 11.686285], [1.608709, 2.175777, 11.68681], [9.147249, 3.225133, 11.693697], [3.216085, 4.305356, 11.690221], [5.375551, 2.700404, 11.650783], [9.41072, 1.36099, 9.779971], [3.477579, 2.427253, 9.773577], [2.961632, 6.186255, 9.79224], [7.791872, -0.774912, 9.776415], [7.284001, 2.975067, 9.791065], [3.220856, 4.318773, 7.8854], [8.045384, -2.676754, 7.930567], [7.540547, 1.099748, 7.871854], [1.59944, 2.188315, 7.88098], [9.142189, 3.226199, 7.876108], [7.759461, -0.811273, 6.044045], [7.237057, 2.986436, 6.044666], [9.373031, 1.386343, 5.807155], [3.647328, 2.487092, 6.063669], [2.953513, 6.2015, 6.047995], [2.722693, 0.012938, 15.782745], [8.032338, 5.39458, 15.781066], [5.373762, -0.01411, 15.784148], [5.375959, 2.701393, 15.530985], [5.380854, 5.420659, 15.78227], [4.046374, 1.363222, 17.597985], [6.723368, -1.337969, 17.59851], [4.02951, 6.745635, 17.594574], [6.705537, 4.039037, 17.591098], [4.033261, -1.326465, 17.634011], [5.376275, 2.705805, 0.001541], [5.370322, 5.383359, -0.010728], [2.678775, 0.030839, 0.007935], [8.082018, 5.369116, -0.009553], [5.389811, 0.025774, 0.005097], [6.710224, 4.036854, 1.905405], [4.045896, -1.343591, 1.850945], [4.061312, 1.367691, 1.900533], [6.72565, -1.344937, 1.909659], [4.025277, 6.732038, 1.896114], [8.03764, 5.388187, 3.736846], [5.393924, -0.02276, 3.737467], [8.019682, -2.673705, 3.974358], [5.385965, 5.390682, 3.733517], [2.778671, -0.118882, 3.717843], [5.660539, 0.84622, 13.500646], [5.092145, 4.554531, 13.502524], [1.857483, 0.301342, 13.502049], [4.032994, -1.327501, 13.75381], [8.899134, 5.105649, 13.503728], [4.851649, 6.471589, 11.690221], [6.980866, 4.865017, 11.693697], [3.77223, 0.540788, 11.68681], [5.906779, -1.065773, 11.686285], [8.065768, -2.670634, 11.650783], [4.030599, -1.33122, 9.779971], [8.844112, 5.115085, 9.791065], [5.649448, 0.804683, 9.776415], [5.1061, 4.590689, 9.79224], [1.903359, 0.28931, 9.773577], [5.900772, -1.069978, 7.871854], [5.395935, 2.706524, 7.930567], [4.846877, 6.458172, 7.8854], [6.985925, 4.863951, 7.876108], [3.781498, 0.52825, 7.88098], [5.114219, 4.575445, 6.047995], [1.73361, 0.229472, 6.063669], [4.068288, -1.356573, 5.807155], [8.891057, 5.103715, 6.044666], [5.681858, 0.841044, 6.044045], [2.690469, 1.358282, 4.890756]]}, "relaxed_by_dft_angstrom": {"symbols": ["Rh", "Rh", "Rh", "Rh", "Rh", "Rh", "Rh", "Rh", "Rh", "Rh", "Rh", "Rh", "Rh", "Rh", "Rh", "Rh", "Rh", "Rh", "Rh", "Rh", "Rh", "Rh", "Rh", "Rh", "Rh", "Rh", "Rh", "Rh", "Rh", "Rh", "Rh", "Rh", "Rh", "Rh", "Rh", "Rh", "Rh", "Rh", "Rh", "Rh", "Rh", "Rh", "Rh", "Rh", "Rh", "Rh", "Rh", "Rh", "Rh", "Rh", "Rh", "Rh", "Rh", "Rh", "Rh", "Rh", "Rh", "Rh", "Rh", "Rh", "Rh", "Rh", "Rh", "Rh", "Rh", "Rh", "Rh", "Rh", "Rh", "Rh", "Rh", "Rh", "Rh", "Rh", "Rh", "Rh", "Rh", "Rh", "Rh", "Rh", "Rh", "Rh", "Rh", "Rh", "Rh", "Rh", "Rh", "Rh", "Rh", "Rh", "Rh", "Rh", "Rh", "Rh", "Rh", "Rh", "Rh", "Rh", "Rh", "Rh", "N"], "cell": [[8.060381, -2.686794, 0.0], [2.686794, 8.060381, 0.0], [0.0, 0.0, 19.503282]], "positions": [[8.095032, 2.694764, 15.781211], [2.660363, 2.702264, 15.783166], [2.686907, 5.356223, 15.781328], [8.06422, -2.670547, 15.53294], [8.066004, 0.040492, 15.785999], [9.423463, 4.051568, 17.588728], [4.038145, 4.031914, 17.594757], [6.71744, 1.367428, 17.600022], [1.335188, 1.353096, 17.598178], [1.3489, 4.040581, 17.632468], [0.00386, 0.009707, 0.002649], [8.05122, 0.003758, 0.006278], [8.043917, 2.722301, -0.014407], [2.703578, 2.686262, 0.010487], [2.695349, 5.392799, -0.014495], [1.318986, 1.350444, 1.90153], [1.336815, 4.065644, 1.847828], [9.417523, 4.051145, 1.903642], [4.041923, 4.044015, 1.897996], [6.717991, 1.377106, 1.90772], [2.60188, 2.83599, 3.711986], [2.683724, 5.393387, 3.732165], [5.423794, 2.700215, 3.970142], [8.046616, 0.054974, 3.73774], [8.096428, 2.701636, 3.738229], [2.975649, 6.222448, 13.503466], [7.781571, -0.812807, 13.498795], [7.229089, 2.983412, 13.503584], [9.406768, 1.357095, 13.751855], [3.520943, 2.415404, 13.501628], [7.534762, 1.094988, 11.684773], [1.609356, 2.175599, 11.686617], [9.147686, 3.224238, 11.696066], [3.216508, 4.305793, 11.690038], [5.373104, 2.699179, 11.652327], [9.410708, 1.362313, 9.778864], [3.47677, 2.428531, 9.771026], [2.960457, 6.188122, 9.796007], [7.791784, -0.774549, 9.775235], [7.286504, 2.974773, 9.795919], [3.220746, 4.317741, 7.883516], [8.04351, -2.682209, 7.933684], [7.540127, 1.10306, 7.873792], [1.597985, 2.187442, 7.879983], [9.143188, 3.22814, 7.877871], [7.757371, -0.81276, 6.043772], [7.232095, 2.989747, 6.043284], [9.369351, 1.38503, 5.81137], [3.647965, 2.487295, 6.069526], [2.950804, 6.194627, 6.049347], [2.720575, 0.0143, 15.783166], [8.033081, 5.395387, 15.781211], [5.375316, -0.010722, 15.785999], [5.377099, 2.700318, 15.53294], [5.380825, 5.420723, 15.781328], [4.04575, 1.363468, 17.598178], [6.72388, -1.337658, 17.600022], [4.029587, 6.745031, 17.594757], [6.70465, 4.038583, 17.588728], [4.032039, -1.324017, 17.632468], [5.377078, 2.706857, 0.002649], [5.372383, 5.384146, -0.014495], [2.677361, 0.030302, 0.010487], [8.084196, 5.36785, -0.014407], [5.3901, 0.026012, 0.006278], [6.71059, 4.039006, 1.903642], [4.044123, -1.34908, 1.847828], [4.061952, 1.36612, 1.90153], [6.723328, -1.347335, 1.90772], [4.025809, 6.73293, 1.897996], [8.031685, 5.388515, 3.738229], [5.394704, -0.025204, 3.73774], [8.017525, -2.670445, 3.970142], [5.384009, 5.383558, 3.732165], [2.779058, -0.119426, 3.711986], [5.659748, 0.842577, 13.498795], [5.092083, 4.554497, 13.503466], [1.859995, 0.30116, 13.501628], [4.034552, -1.327324, 13.751855], [8.899024, 5.106739, 13.503584], [4.851224, 6.471152, 11.690038], [6.980427, 4.865913, 11.696066], [3.771582, 0.540965, 11.686617], [5.906558, -1.065217, 11.684773], [8.068215, -2.669409, 11.652327], [4.030611, -1.332543, 9.778864], [8.84161, 5.115379, 9.795919], [5.649535, 0.804319, 9.775235], [5.107275, 4.588823, 9.796007], [1.904168, 0.288033, 9.771026], [5.901193, -1.07329, 7.873792], [5.397809, 2.711979, 7.933684], [4.846986, 6.459204, 7.883516], [6.984925, 4.862011, 7.877871], [3.782953, 0.529122, 7.879983], [5.116928, 4.582318, 6.049347], [1.732973, 0.229269, 6.069526], [4.071969, -1.35526, 5.81137], [8.896018, 5.100404, 6.043284], [5.683948, 0.84253, 6.043772], [2.690469, 1.358282, 4.890756]]}}, {"cell": "Σ5(100) twist boundary with one N", "site": "interstitial, with like sites only 2.53 Å apart, 5 neighbours at 1.94–2.11 Å and the next at 2.58", "energy_from_the_grain_eV": -0.805, "k_mesh": [4, 4, 2], "energy_eV": -641900.0829921203, "stress_GPa": [[-0.1975, -0.0114, -0.181], [-0.0114, -0.1426, -0.2626], [-0.181, -0.2626, -1.8434]], "total_site_moment_bohr_magnetons": 0.0, "start_made_by": "relaxation in the learned potential PET-OMat", "start_angstrom": {"symbols": ["Rh", "Rh", "Rh", "Rh", "Rh", "Rh", "Rh", "Rh", "Rh", "Rh", "Rh", "Rh", "Rh", "Rh", "Rh", "Rh", "Rh", "Rh", "Rh", "Rh", "Rh", "Rh", "Rh", "Rh", "Rh", "Rh", "Rh", "Rh", "Rh", "Rh", "Rh", "Rh", "Rh", "Rh", "Rh", "Rh", "Rh", "Rh", "Rh", "Rh", "Rh", "Rh", "Rh", "Rh", "Rh", "Rh", "Rh", "Rh", "Rh", "Rh", "Rh", "Rh", "Rh", "Rh", "Rh", "Rh", "Rh", "Rh", "Rh", "Rh", "Rh", "Rh", "Rh", "Rh", "Rh", "Rh", "Rh", "Rh", "Rh", "Rh", "Rh", "Rh", "Rh", "Rh", "Rh", "Rh", "Rh", "Rh", "Rh", "Rh", "Rh", "Rh", "Rh", "Rh", "Rh", "Rh", "Rh", "Rh", "Rh", "Rh", "Rh", "Rh", "Rh", "Rh", "Rh", "Rh", "Rh", "Rh", "Rh", "Rh", "N"], "cell": [[8.060381, -2.686794, 0.0], [2.686794, 8.060381, 0.0], [0.0, 0.0, 19.503282]], "positions": [[8.085858, 2.66517, 15.785919], [2.646364, 2.675208, 15.777113], [2.675387, 5.33211, 15.776571], [8.05583, -2.691973, 15.532207], [8.052513, 0.018397, 15.785478], [9.402564, 4.020916, 17.594104], [4.023468, 4.003059, 17.591718], [6.699219, 1.340228, 17.598187], [1.320227, 1.326715, 17.59521], [1.33356, 4.013169, 17.632654], [-0.023019, -0.013187, -0.001223], [8.024844, -0.033357, -0.000642], [8.039565, 2.673444, -0.008708], [2.689895, 2.655721, 0.000266], [2.682949, 5.362634, -0.004375], [1.318885, 1.341417, 1.89283], [1.326934, 4.007389, 1.858679], [9.368741, 4.016198, 1.884557], [4.025831, 3.969979, 1.88513], [6.693962, 1.338682, 1.917447], [2.648073, 2.656371, 3.746055], [2.611281, 5.274236, 3.740474], [5.375283, 2.687536, 4.000083], [8.05063, 0.026774, 3.736233], [8.074775, 2.661153, 3.731398], [2.991015, 6.246682, 13.508038], [7.797933, -0.796643, 13.494942], [7.247281, 3.017823, 13.507396], [9.420425, 1.372547, 13.75255], [3.541741, 2.446561, 13.496442], [7.557123, 1.124263, 11.69474], [1.626766, 2.205468, 11.687511], [9.163112, 3.259394, 11.690419], [3.231119, 4.335103, 11.687299], [5.400089, 2.731001, 11.648866], [9.425078, 1.398909, 9.780259], [3.500867, 2.46766, 9.779272], [2.981585, 6.210331, 9.77797], [7.811561, -0.738627, 9.778824], [7.286181, 2.998631, 9.795976], [3.234748, 4.351217, 7.871612], [8.081445, -2.638799, 7.922113], [7.556024, 1.133167, 7.865556], [1.628756, 2.231123, 7.880194], [9.158152, 3.258023, 7.863922], [7.80003, -0.781059, 6.058351], [7.253867, 3.017175, 6.03458], [9.405319, 1.369603, 5.809692], [3.547689, 2.465206, 6.049773], [3.055407, 6.291643, 6.047262], [2.707581, -0.01774, 15.786832], [8.018109, 5.361916, 15.776602], [5.3572, -0.039307, 15.774834], [5.372231, 2.687255, 15.529431], [5.367197, 5.398184, 15.786599], [4.031493, 1.332229, 17.594139], [6.708909, -1.368856, 17.591713], [4.015197, 6.717984, 17.597985], [6.691938, 4.009837, 17.594491], [4.023042, -1.359664, 17.633751], [5.365726, 2.669014, -0.002139], [5.3505, 5.339173, 0.000191], [2.665454, -0.000494, 0.003151], [8.056035, 5.34655, 0.00258], [5.369108, -0.00137, 0.006215], [6.688398, 4.00185, 1.910473], [4.031708, -1.363882, 1.862458], [4.025814, 1.320207, 1.919205], [6.701386, -1.366195, 1.916145], [4.012779, 6.705409, 1.819837], [8.0029, 5.354436, 3.751929], [5.346391, -0.039946, 3.751371], [7.983019, -2.630853, 3.974917], [5.374215, 5.364386, 3.758076], [2.696153, -0.020423, 3.770217], [5.678475, 0.871363, 13.508511], [5.106405, 4.57944, 13.494572], [1.874912, 0.32917, 13.504519], [4.043967, -1.314233, 13.750652], [8.915698, 5.134468, 13.49888], [4.866328, 6.499016, 11.688533], [7.000152, 4.893458, 11.689527], [3.791052, 0.571666, 11.688919], [5.922678, -1.039846, 11.688209], [8.086173, -2.642738, 11.648791], [4.061324, -1.293756, 9.786452], [8.877409, 5.141289, 9.780066], [5.669924, 0.836101, 9.782439], [5.124053, 4.632742, 9.781334], [1.924822, 0.321332, 9.781613], [5.924934, -1.031458, 7.875788], [5.40671, 2.730579, 7.912934], [4.900387, 6.504818, 7.897925], [7.015269, 4.884224, 7.883884], [3.808036, 0.588, 7.883749], [5.143698, 4.570224, 6.088447], [1.917162, 0.389031, 6.108916], [4.083764, -1.302551, 5.824593], [8.896123, 5.146863, 6.063717], [5.678849, 0.880203, 6.033287], [3.933449, 6.664219, 4.346954]]}, "relaxed_by_dft_angstrom": {"symbols": ["Rh", "Rh", "Rh", "Rh", "Rh", "Rh", "Rh", "Rh", "Rh", "Rh", "Rh", "Rh", "Rh", "Rh", "Rh", "Rh", "Rh", "Rh", "Rh", "Rh", "Rh", "Rh", "Rh", "Rh", "Rh", "Rh", "Rh", "Rh", "Rh", "Rh", "Rh", "Rh", "Rh", "Rh", "Rh", "Rh", "Rh", "Rh", "Rh", "Rh", "Rh", "Rh", "Rh", "Rh", "Rh", "Rh", "Rh", "Rh", "Rh", "Rh", "Rh", "Rh", "Rh", "Rh", "Rh", "Rh", "Rh", "Rh", "Rh", "Rh", "Rh", "Rh", "Rh", "Rh", "Rh", "Rh", "Rh", "Rh", "Rh", "Rh", "Rh", "Rh", "Rh", "Rh", "Rh", "Rh", "Rh", "Rh", "Rh", "Rh", "Rh", "Rh", "Rh", "Rh", "Rh", "Rh", "Rh", "Rh", "Rh", "Rh", "Rh", "Rh", "Rh", "Rh", "Rh", "Rh", "Rh", "Rh", "Rh", "Rh", "N"], "cell": [[8.060381, -2.686794, 0.0], [2.686794, 8.060381, 0.0], [0.0, 0.0, 19.503282]], "positions": [[8.081867, 2.657751, 15.786049], [2.644768, 2.6689, 15.775959], [2.672267, 5.329498, 15.774443], [8.053302, -2.693193, 15.535942], [8.047807, 0.014415, 15.786182], [9.400747, 4.017893, 17.589816], [4.02025, 3.998311, 17.587872], [6.695206, 1.33978, 17.59652], [1.316576, 1.326178, 17.594109], [1.33148, 4.009555, 17.632074], [-0.025392, -0.015204, -0.004155], [8.019805, -0.035606, -0.003181], [8.037845, 2.670649, -0.01024], [2.688867, 2.655258, 0.001413], [2.678757, 5.358661, -0.009441], [1.319354, 1.341072, 1.889725], [1.326388, 4.013464, 1.862361], [9.368608, 4.015304, 1.880151], [4.019954, 3.970299, 1.88407], [6.691802, 1.339622, 1.919001], [2.647365, 2.656126, 3.747577], [2.611349, 5.296399, 3.730839], [5.363309, 2.688902, 4.002105], [8.057711, 0.029292, 3.732996], [8.065149, 2.66853, 3.726907], [2.995597, 6.249542, 13.511758], [7.803124, -0.792696, 13.492716], [7.251974, 3.022647, 13.508998], [9.424938, 1.374636, 13.745618], [3.541946, 2.450665, 13.494274], [7.560902, 1.127254, 11.696985], [1.629086, 2.207256, 11.683282], [9.165196, 3.262696, 11.692549], [3.232561, 4.338316, 11.687599], [5.399632, 2.733496, 11.653071], [9.426215, 1.400255, 9.777883], [3.505601, 2.466531, 9.779871], [2.980948, 6.211617, 9.779428], [7.81281, -0.735832, 9.779815], [7.28376, 2.999251, 9.801868], [3.238157, 4.345499, 7.882969], [8.085002, -2.634565, 7.921749], [7.560583, 1.133657, 7.861303], [1.631043, 2.226225, 7.882841], [9.157688, 3.257265, 7.869942], [7.796697, -0.782196, 6.056162], [7.264655, 3.020177, 6.03273], [9.404604, 1.366049, 5.807233], [3.550145, 2.474438, 6.049583], [3.041939, 6.269675, 6.0777], [2.701382, -0.021237, 15.788968], [8.015734, 5.35803, 15.773957], [5.352927, -0.038919, 15.774605], [5.36947, 2.685714, 15.533055], [5.363798, 5.394902, 15.787764], [4.029518, 1.329273, 17.596371], [6.70414, -1.37091, 17.592119], [4.012778, 6.715488, 17.596744], [6.690015, 4.008007, 17.594909], [4.019934, -1.362688, 17.630949], [5.365142, 2.663485, 0.000223], [5.350765, 5.33513, -0.004602], [2.664149, -0.000944, -0.001651], [8.055096, 5.346541, -0.002716], [5.366473, -0.00239, 0.005787], [6.680353, 4.006831, 1.907892], [4.031293, -1.366329, 1.863458], [4.021562, 1.312334, 1.922228], [6.705412, -1.369536, 1.914902], [4.016341, 6.704074, 1.807401], [8.007802, 5.351512, 3.752522], [5.35447, -0.041678, 3.752365], [7.994569, -2.635447, 3.978533], [5.367895, 5.360248, 3.744947], [2.696119, -0.027046, 3.762769], [5.682353, 0.871994, 13.511341], [5.109553, 4.58413, 13.494177], [1.881657, 0.333916, 13.504671], [4.046011, -1.310857, 13.748406], [8.919321, 5.140503, 13.499421], [4.869191, 6.501923, 11.689897], [7.002233, 4.896873, 11.690198], [3.793957, 0.57203, 11.689803], [5.926998, -1.037995, 11.687333], [8.090929, -2.640643, 11.650204], [4.065624, -1.2922, 9.786518], [8.879986, 5.141924, 9.781783], [5.672845, 0.838863, 9.781488], [5.126286, 4.634189, 9.783794], [1.927152, 0.321522, 9.780479], [5.927628, -1.028996, 7.878318], [5.412178, 2.731341, 7.910206], [4.900716, 6.507892, 7.896657], [7.017719, 4.884028, 7.886064], [3.808144, 0.588467, 7.883896], [5.150253, 4.575734, 6.090023], [1.921057, 0.395423, 6.100506], [4.086812, -1.298404, 5.81604], [8.894122, 5.151947, 6.065651], [5.678863, 0.880349, 6.031581], [3.912496, 6.655606, 4.386165]]}}, {"cell": "Σ5(100) twist boundary with one N", "site": "interstitial, with like sites only 2.14 Å apart, 4 neighbours at 1.89–1.92 Å and the next at 2.94", "energy_from_the_grain_eV": -0.789, "k_mesh": [4, 4, 2], "energy_eV": -641900.0609715846, "stress_GPa": [[-0.9303, 0.3333, 0.3428], [0.3333, -0.6567, -0.8956], [0.3428, -0.8956, -1.9816]], "total_site_moment_bohr_magnetons": 0.0, "start_made_by": "relaxation in the learned potential PET-OMat", "start_angstrom": {"symbols": ["Rh", "Rh", "Rh", "Rh", "Rh", "Rh", "Rh", "Rh", "Rh", "Rh", "Rh", "Rh", "Rh", "Rh", "Rh", "Rh", "Rh", "Rh", "Rh", "Rh", "Rh", "Rh", "Rh", "Rh", "Rh", "Rh", "Rh", "Rh", "Rh", "Rh", "Rh", "Rh", "Rh", "Rh", "Rh", "Rh", "Rh", "Rh", "Rh", "Rh", "Rh", "Rh", "Rh", "Rh", "Rh", "Rh", "Rh", "Rh", "Rh", "Rh", "Rh", "Rh", "Rh", "Rh", "Rh", "Rh", "Rh", "Rh", "Rh", "Rh", "Rh", "Rh", "Rh", "Rh", "Rh", "Rh", "Rh", "Rh", "Rh", "Rh", "Rh", "Rh", "Rh", "Rh", "Rh", "Rh", "Rh", "Rh", "Rh", "Rh", "Rh", "Rh", "Rh", "Rh", "Rh", "Rh", "Rh", "Rh", "Rh", "Rh", "Rh", "Rh", "Rh", "Rh", "Rh", "Rh", "Rh", "Rh", "Rh", "Rh", "N"], "cell": [[8.060381, -2.686794, 0.0], [2.686794, 8.060381, 0.0], [0.0, 0.0, 19.503282]], "positions": [[8.123246, 2.621037, 15.789645], [2.68499, 2.625692, 15.79185], [2.725577, 5.284473, 15.769907], [8.086791, -2.71674, 15.552306], [8.103586, -0.021478, 15.807308], [9.45301, 3.967797, 17.598241], [4.071971, 3.955449, 17.603573], [6.746429, 1.292899, 17.603424], [1.364952, 1.275526, 17.608843], [1.387918, 3.965852, 17.640348], [0.039818, -0.077615, 0.003014], [8.084458, -0.076552, 0.008033], [8.090767, 2.620354, 0.003132], [2.740046, 2.604084, 0.010559], [2.73619, 5.308445, 0.005511], [1.363641, 1.263481, 1.907052], [1.390722, 3.941661, 1.893427], [9.460039, 3.930989, 1.895888], [4.071955, 3.936832, 1.928456], [6.761935, 1.285203, 1.920246], [2.681748, 2.577685, 3.765009], [2.728691, 5.257699, 3.759756], [5.407938, 2.652588, 3.98095], [8.111067, -0.055446, 3.741334], [8.12539, 2.606164, 3.746296], [2.940922, 6.286457, 13.518255], [7.742912, -0.754642, 13.508128], [7.206193, 3.056817, 13.53668], [9.394851, 1.394917, 13.756417], [3.50405, 2.485015, 13.495393], [7.505446, 1.168289, 11.705024], [1.577114, 2.246931, 11.701311], [9.114525, 3.29679, 11.704452], [3.1815, 4.379916, 11.702951], [5.353157, 2.774765, 11.666893], [9.367972, 1.447931, 9.798136], [3.438199, 2.520056, 9.803817], [2.920533, 6.263005, 9.797733], [7.764244, -0.69183, 9.784132], [7.250524, 3.050515, 9.797743], [3.179931, 4.392119, 7.889064], [8.041703, -2.562499, 7.890718], [7.483423, 1.197206, 7.89278], [1.55597, 2.282945, 7.880292], [9.123991, 3.308426, 7.872072], [7.630774, -0.654701, 6.081445], [7.210325, 3.061208, 6.022194], [9.388002, 1.424078, 5.804325], [3.528638, 2.566242, 6.069922], [2.926752, 6.293819, 6.018301], [2.74732, -0.065821, 15.791178], [8.058825, 5.313757, 15.793681], [5.40775, -0.087046, 15.771275], [5.399696, 2.655875, 15.54759], [5.419577, 5.35187, 15.809494], [4.075105, 1.284437, 17.601714], [6.757733, -1.415881, 17.601962], [4.063323, 6.666242, 17.607368], [6.739799, 3.957915, 17.606519], [4.074227, -1.406312, 17.645317], [5.411284, 2.611366, 0.011416], [5.400772, 5.290354, 0.004931], [2.719657, -0.05639, 0.00906], [8.123417, 5.281511, -0.002141], [5.426046, -0.051525, 0.007117], [6.746213, 3.944686, 1.909042], [4.100027, -1.433924, 1.849437], [4.085344, 1.275074, 1.915469], [6.765676, -1.428253, 1.907855], [4.068495, 6.637657, 1.898674], [8.08416, 5.281601, 3.709616], [5.432406, -0.090525, 3.748669], [8.059206, -2.785323, 3.887847], [5.432406, 5.335341, 3.71257], [2.78088, -0.116102, 3.671685], [5.626821, 0.907, 13.51357], [5.059003, 4.621239, 13.50941], [1.831449, 0.371197, 13.535379], [4.020381, -1.2883, 13.754716], [8.87848, 5.174569, 13.497264], [4.814603, 6.5421, 11.703866], [6.958085, 4.931579, 11.702516], [3.740301, 0.610134, 11.695352], [5.874421, -0.997774, 11.693251], [8.036608, -2.596671, 11.662414], [4.002059, -1.2606, 9.808958], [8.826902, 5.190203, 9.781454], [5.622684, 0.887092, 9.803154], [5.078688, 4.669217, 9.812479], [1.851483, 0.372661, 9.801548], [5.853014, -0.996154, 7.895167], [5.358569, 2.809456, 7.929586], [4.7544, 6.486051, 7.912584], [6.96633, 4.927023, 7.878748], [3.774402, 0.706439, 7.925625], [5.060526, 4.621433, 6.034385], [1.649043, 0.681289, 5.725221], [4.146218, -1.375254, 5.648081], [8.905772, 5.161307, 6.047373], [5.612883, 0.966936, 6.030653], [2.88722, -0.408642, 6.649584]]}, "relaxed_by_dft_angstrom": {"symbols": ["Rh", "Rh", "Rh", "Rh", "Rh", "Rh", "Rh", "Rh", "Rh", "Rh", "Rh", "Rh", "Rh", "Rh", "Rh", "Rh", "Rh", "Rh", "Rh", "Rh", "Rh", "Rh", "Rh", "Rh", "Rh", "Rh", "Rh", "Rh", "Rh", "Rh", "Rh", "Rh", "Rh", "Rh", "Rh", "Rh", "Rh", "Rh", "Rh", "Rh", "Rh", "Rh", "Rh", "Rh", "Rh", "Rh", "Rh", "Rh", "Rh", "Rh", "Rh", "Rh", "Rh", "Rh", "Rh", "Rh", "Rh", "Rh", "Rh", "Rh", "Rh", "Rh", "Rh", "Rh", "Rh", "Rh", "Rh", "Rh", "Rh", "Rh", "Rh", "Rh", "Rh", "Rh", "Rh", "Rh", "Rh", "Rh", "Rh", "Rh", "Rh", "Rh", "Rh", "Rh", "Rh", "Rh", "Rh", "Rh", "Rh", "Rh", "Rh", "Rh", "Rh", "Rh", "Rh", "Rh", "Rh", "Rh", "Rh", "Rh", "N"], "cell": [[8.060381, -2.686794, 0.0], [2.686794, 8.060381, 0.0], [0.0, 0.0, 19.503282]], "positions": [[8.122783, 2.60663, 15.79291], [2.688427, 2.607724, 15.792114], [2.733936, 5.273225, 15.763593], [8.090299, -2.727915, 15.561788], [8.108029, -0.034716, 15.813039], [9.458041, 3.95582, 17.597409], [4.075167, 3.942992, 17.602594], [6.748279, 1.280979, 17.607314], [1.368243, 1.264186, 17.610785], [1.392493, 3.954733, 17.637514], [0.044958, -0.090299, 0.003159], [8.086323, -0.087778, 0.007248], [8.094981, 2.609782, 0.001797], [2.743068, 2.59108, 0.010587], [2.7382, 5.293963, 0.007068], [1.366582, 1.250795, 1.90745], [1.390952, 3.932083, 1.89414], [9.459865, 3.919711, 1.894871], [4.074638, 3.92739, 1.926159], [6.767387, 1.272533, 1.918852], [2.692412, 2.5628, 3.75103], [2.736352, 5.249009, 3.764376], [5.40547, 2.639506, 3.967573], [8.122867, -0.078028, 3.741501], [8.122642, 2.589904, 3.750942], [2.932069, 6.297115, 13.520331], [7.738994, -0.742257, 13.508327], [7.209123, 3.071318, 13.542668], [9.391106, 1.405255, 13.751309], [3.500684, 2.500718, 13.492538], [7.511615, 1.176619, 11.711116], [1.575732, 2.254754, 11.702734], [9.107836, 3.310612, 11.704112], [3.17706, 4.39453, 11.705052], [5.353217, 2.778691, 11.673242], [9.366948, 1.459616, 9.798918], [3.440262, 2.526001, 9.80666], [2.919473, 6.272456, 9.796249], [7.763793, -0.681033, 9.784384], [7.247387, 3.059405, 9.801578], [3.185822, 4.400577, 7.902868], [8.041454, -2.552635, 7.881332], [7.471648, 1.21081, 7.895309], [1.549754, 2.295556, 7.879825], [9.126949, 3.317639, 7.873124], [7.598091, -0.623713, 6.08727], [7.2117, 3.083237, 6.016739], [9.386986, 1.428493, 5.809194], [3.522606, 2.589889, 6.070507], [2.922661, 6.287223, 6.018815], [2.747332, -0.080981, 15.793168], [8.061383, 5.297542, 15.794539], [5.414618, -0.095888, 15.767786], [5.405934, 2.644196, 15.554866], [5.428225, 5.339332, 15.813555], [4.077309, 1.272462, 17.601284], [6.759381, -1.42747, 17.600684], [4.066329, 6.653616, 17.608617], [6.743422, 3.946898, 17.608895], [4.078153, -1.417951, 17.644841], [5.413097, 2.598773, 0.014842], [5.401934, 5.278734, 0.004517], [2.724773, -0.070112, 0.009775], [8.127243, 5.270456, -0.004898], [5.429184, -0.063496, 0.00804], [6.750719, 3.933385, 1.907171], [4.101809, -1.443138, 1.858333], [4.092165, 1.259395, 1.916125], [6.770366, -1.44238, 1.908186], [4.071675, 6.626817, 1.895162], [8.08484, 5.264293, 3.70547], [5.448252, -0.100695, 3.755071], [8.053227, -2.809251, 3.879942], [5.42972, 5.324037, 3.710312], [2.783772, -0.125454, 3.678285], [5.623575, 0.913633, 13.515974], [5.05249, 4.633092, 13.509156], [1.83166, 0.385296, 13.544768], [4.018483, -1.279052, 13.751379], [8.875057, 5.191803, 13.495939], [4.808592, 6.551346, 11.707748], [6.953478, 4.94316, 11.705492], [3.738806, 0.61964, 11.698201], [5.875501, -0.986128, 11.686818], [8.03465, -2.585235, 11.662881], [3.994548, -1.249461, 9.812423], [8.820949, 5.197919, 9.782507], [5.620703, 0.902301, 9.805944], [5.074647, 4.679724, 9.816964], [1.848839, 0.380953, 9.806889], [5.847615, -0.986589, 7.900414], [5.348859, 2.818555, 7.936033], [4.763484, 6.515866, 7.902957], [6.962636, 4.936363, 7.88112], [3.761669, 0.701907, 7.921154], [5.063256, 4.630856, 6.037671], [1.633597, 0.733561, 5.695252], [4.154565, -1.375923, 5.646791], [8.921169, 5.175117, 6.047615], [5.60296, 0.991552, 6.029061], [2.862201, -0.376395, 6.606238]]}}], "run_times": ["r²SCAN equation of state in the DFT code (1 atoms): 7 s on 16 vCPUs (AMD EPYC).", "vibrations with the learned potential PET-OMat (108 atoms): 112 s on 16 vCPUs (AMD EPYC).", "search for sites, and vibrations, with the learned potential PET-OMat, 4 runs (88 to 108 atoms): 181 to 297 s each on 16 vCPUs (AMD EPYC).", "r²SCAN relaxation, 15 runs (88 to 109 atoms): 40 to 2,072 s each on 16 vCPUs (AMD EPYC, Intel Xeon).", "search for the boundary's structure with the learned potential PET-OMat, 3 runs (88 to 100 atoms): 59 to 96 s each on 16 vCPUs (AMD EPYC)."]}